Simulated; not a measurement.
{"material": "W in Cu at 400 K", "family": "solutes at the grain boundaries of a chip's metals", "design": {"metal": "Cu", "solute": "W", "kelvin": 400}, "subject": "A solute's segregation to high-angle grain boundaries of a metal", "method": "The DFT code: r²SCAN with PAW at 420 eV and Gaussian smearing of 0.2 eV, extrapolated to none, with spin where the host is Ni, and a starting spin on solutes that may keep one. One solute lies in a cube of 108 atoms, or at one of three high-angle boundaries in a periodic bicrystal of 88 to 100. The learned potential PET-OMat (or PET-MAD, for O and F in Ni) picks up to four sites at each, and DFT relaxes them. The boundaries' widths, the harmonic vibrations and the thermal expansion come from such a potential. White and Coghlan's isotherm combines the sites. Each energy is corrected, from DFT's stress, for the strain that the cell would release if the grain could swell or the boundary widen. The boundary's stiffness is the potential's.", "check_against_measurements": {"summary": "Fourteen pairs, eleven in Cu or Ni and one each in Al, Pt and Nb, were compared with tracer diffusion, Auger spectra, microanalysis and boundary energies (among them Divinski and co-workers' on Ag, Bi, Ge and Ni in Cu), whose methods can differ by 0.3 eV, and by 0.9 for Fe in Cu. The change between two solutes, which was tested only in Cu and Ni, was 0.28 eV off, against 0.46 for predicting no change (in Cu alone, 0.27 against 0.34), with 17 of 18 large changes in the right direction, and our values were on average 0.2 eV too strong, and up to 0.5, or 0.7 for Co in Nb, a metal that isn't offered because one of our boundaries in it is unsound. The measured values were about 0.6 of ours, so the error grows with the strength, and none stronger than −1.1 eV was checked outside Fe. In Fe, which isn't offered, ten pairs did worse than predicting no change (0.55 against 0.35). Six more pairs, whose measurements are probably only bounds, came out 0.2 to 0.7 eV stronger than those, and nothing checks a solute in Ag, the deepest site or the added volume. The clean boundaries' energies, which the reports print, failed a check against hot metals (0.92 J/m² in Cu, against 0.63).", "properties": {"free energy of segregation to the boundaries": {"bar": "missed, with an error in a change of 0.28 eV on the fourteen pairs that we picked after seeing the measurements and before calculating, which is just at the bar and beats the 0.46 of predicting no change, and of 0.47 eV, with 12 of 18 large changes in the right direction, under the rules as first written, where predicting no change gives 0.39", "least_change_taken_as_resolved": "0.55 eV"}}, "failed": {"a clean boundary's energy": "an error in a change of 0.60 in the logarithm, against a bar of 0.30 and 0.50 for predicting no change"}}, "limits": "Three ordered boundaries stand for a polycrystal's. The sites fill independently, so solutes neither attract nor repel one another, beyond their own images 7 to 10 Å away. Whether the solute would dissolve or precipitate isn't tested. A site is set aside if the boundary rebuilds around it and stays so without the solute. In the small cell one grain can slide about 1 Å towards a solute. Such sites are kept, and their number is rough. A solute with no preference comes out near −0.05 eV, since the sites that are counted can make several monolayers. A solute with spin starts from one state in each cell, and no lower one is sought. In test cells of non-magnetic metals, of which only Cu's had a grain boundary, other starts lowered none by more than 0.13 eV, except Co in Au (0.7 eV).", "values": [{"property": "volume that one dissolved atom adds", "value": 5.811, "unit": "Å³"}, {"property": "free energy of segregation to the boundaries", "value": -0.379, "unit": "eV"}, {"property": "segregation energy at the deepest site that was calculated", "value": -0.516, "unit": "eV"}], "free_energy_of_segregation_eV_by_kelvin": {"400": -0.379, "500": -0.364, "600": -0.35, "700": -0.338, "800": -0.328, "900": -0.32}, "report": "Cu is fcc here, with a = 3.577 Å and a bulk modulus of 163 GPa.\nIn the grain, W (in place of one Cu, 12 neighbours at 2.57 Å and the next at 3.58) changes the volume by +5.81 Å³, or +51% of one Cu atom's. The learned potential PET-OMat relaxed that cell, and r²SCAN relaxed it further.\nThe energy to move one W from the grain to each site, without vibrations, so that a negative one attracts it. The learned potential PET-OMat picked and first relaxed these sites, and r²SCAN in the DFT code relaxed them further wherever its forces asked for that. A site's number names a place in that clean boundary, and is the same for every solute in this metal. Its count can take in other sites that are nearly alike.\n  Σ5(210) tilt, clean 1.04 J/m² at 0 K:\n    -0.52 eV, counted as 7.0 sites/nm² (in place of one Cu, 0.0 Å from site 3, 12 neighbours at 2.62–2.70 Å and the next at 3.50)\n    -0.43 eV, counted as 7.0 sites/nm² (in place of one Cu, 0.2 Å from site 2, 11 neighbours at 2.51–2.74 Å and the next at 3.14)\n    -0.43 eV, counted as 7.0 sites/nm² (in place of one Cu, 0.3 Å from site 2, 11 neighbours at 2.51–2.81 Å and the next at 3.08)\n  Σ9(221) tilt, clean 0.86 J/m² at 0 K:\n    -0.08 eV, counted as 10.4 sites/nm² (in place of one Cu, 0.1 Å from site 11, with like sites only 2.51 Å apart, 12 neighbours at 2.55–2.61 Å and the next at 3.48)\n    -0.04 eV, counted as 10.4 sites/nm² (in place of one Cu, 0.1 Å from site 5, with like sites only 2.53 Å apart, 12 neighbours at 2.53–2.90 Å and the next at 3.35)\n    -0.01 eV, counted as 5.2 sites/nm² (in place of one Cu, 0.0 Å from site 11, with like sites only 2.51 Å apart, 12 neighbours at 2.55–2.61 Å and the next at 3.54)\n    Sites set aside, since the metal stayed rebuilt in the potential once the solute was gone: 1.\n  Σ5(100) twist, clean 0.87 J/m² at 0 K:\n    -0.37 eV, counted as 6.3 sites/nm² (in place of one Cu, 0.0 Å from site 2, 12 neighbours at 2.63–2.67 Å and the next at 3.51)\n    -0.26 eV, counted as 25.0 sites/nm² (in place of one Cu, 0.1 Å from site 3, with like sites only 2.49 Å apart, 12 neighbours at 2.53–2.64 Å and the next at 3.50)\n    -0.16 eV, counted as 6.3 sites/nm² (in place of one Cu, 0.0 Å from site 4, 12 neighbours at 2.56–2.59 Å and the next at 3.51)\nTo the three boundaries together, at 400 K and a quarter of a monolayer, the free energy of segregation is -0.38 eV. It would be -0.40 without the vibrations and thermal expansion, which are the learned potential's, on the structures that it relaxed.", "cells": [{"cell": "clean grain", "dft_version": "0.2.0", "k_mesh": [6, 6, 6], "energy_eV": -716173.368090774, "stress_GPa": [[-0.0239, 0.0, -0.0], [0.0, -0.0239, -0.0], [-0.0, -0.0, -0.0239]], "total_site_moment_bohr_magnetons": 0.0, "start_made_by": "the ideal lattice", "start_angstrom": {"symbols": ["Cu", "Cu", "Cu", "Cu", "Cu", "Cu", "Cu", "Cu", "Cu", "Cu", "Cu", "Cu", "Cu", "Cu", "Cu", "Cu", "Cu", "Cu", "Cu", "Cu", "Cu", "Cu", "Cu", "Cu", "Cu", "Cu", "Cu", "Cu", "Cu", "Cu", "Cu", "Cu", "Cu", "Cu", "Cu", "Cu", "Cu", "Cu", "Cu", "Cu", "Cu", "Cu", "Cu", "Cu", "Cu", "Cu", "Cu", "Cu", "Cu", "Cu", "Cu", "Cu", "Cu", "Cu", "Cu", "Cu", "Cu", "Cu", "Cu", "Cu", "Cu", "Cu", "Cu", "Cu", "Cu", "Cu", "Cu", "Cu", "Cu", "Cu", "Cu", "Cu", "Cu", "Cu", "Cu", "Cu", "Cu", "Cu", "Cu", "Cu", "Cu", "Cu", "Cu", "Cu", "Cu", "Cu", "Cu", "Cu", "Cu", "Cu", "Cu", "Cu", "Cu", "Cu", "Cu", "Cu", "Cu", "Cu", "Cu", "Cu", "Cu", "Cu", "Cu", "Cu", "Cu", "Cu", "Cu", "Cu"], "cell": [[10.7304, 0.0, 0.0], [0.0, 10.7304, 0.0], [0.0, 0.0, 10.7304]], "positions": [[0.0, 0.0, 0.0], [0.0, 1.7884, 1.7884], [1.7884, 0.0, 1.7884], [1.7884, 1.7884, 0.0], [0.0, 0.0, 3.5768], [0.0, 1.7884, 5.3652], [1.7884, 0.0, 5.3652], [1.7884, 1.7884, 3.5768], [0.0, 0.0, 7.1536], [0.0, 1.7884, 8.942], [1.7884, 0.0, 8.942], [1.7884, 1.7884, 7.1536], [0.0, 3.5768, 0.0], [0.0, 5.3652, 1.7884], [1.7884, 3.5768, 1.7884], [1.7884, 5.3652, 0.0], [0.0, 3.5768, 3.5768], [0.0, 5.3652, 5.3652], [1.7884, 3.5768, 5.3652], [1.7884, 5.3652, 3.5768], [0.0, 3.5768, 7.1536], [0.0, 5.3652, 8.942], [1.7884, 3.5768, 8.942], [1.7884, 5.3652, 7.1536], [0.0, 7.1536, 0.0], [0.0, 8.942, 1.7884], [1.7884, 7.1536, 1.7884], [1.7884, 8.942, 0.0], [0.0, 7.1536, 3.5768], [0.0, 8.942, 5.3652], [1.7884, 7.1536, 5.3652], [1.7884, 8.942, 3.5768], [0.0, 7.1536, 7.1536], [0.0, 8.942, 8.942], [1.7884, 7.1536, 8.942], [1.7884, 8.942, 7.1536], [3.5768, 0.0, 0.0], [3.5768, 1.7884, 1.7884], [5.3652, 0.0, 1.7884], [5.3652, 1.7884, 0.0], [3.5768, 0.0, 3.5768], [3.5768, 1.7884, 5.3652], [5.3652, 0.0, 5.3652], [5.3652, 1.7884, 3.5768], [3.5768, 0.0, 7.1536], [3.5768, 1.7884, 8.942], [5.3652, 0.0, 8.942], [5.3652, 1.7884, 7.1536], [3.5768, 3.5768, 0.0], [3.5768, 5.3652, 1.7884], [5.3652, 3.5768, 1.7884], [5.3652, 5.3652, 0.0], [3.5768, 3.5768, 3.5768], [3.5768, 5.3652, 5.3652], [5.3652, 3.5768, 5.3652], [5.3652, 5.3652, 3.5768], [3.5768, 3.5768, 7.1536], [3.5768, 5.3652, 8.942], [5.3652, 3.5768, 8.942], [5.3652, 5.3652, 7.1536], [3.5768, 7.1536, 0.0], [3.5768, 8.942, 1.7884], [5.3652, 7.1536, 1.7884], [5.3652, 8.942, 0.0], [3.5768, 7.1536, 3.5768], [3.5768, 8.942, 5.3652], [5.3652, 7.1536, 5.3652], [5.3652, 8.942, 3.5768], [3.5768, 7.1536, 7.1536], [3.5768, 8.942, 8.942], [5.3652, 7.1536, 8.942], [5.3652, 8.942, 7.1536], [7.1536, 0.0, 0.0], [7.1536, 1.7884, 1.7884], [8.942, 0.0, 1.7884], [8.942, 1.7884, 0.0], [7.1536, 0.0, 3.5768], [7.1536, 1.7884, 5.3652], [8.942, 0.0, 5.3652], [8.942, 1.7884, 3.5768], [7.1536, 0.0, 7.1536], [7.1536, 1.7884, 8.942], [8.942, 0.0, 8.942], [8.942, 1.7884, 7.1536], [7.1536, 3.5768, 0.0], [7.1536, 5.3652, 1.7884], [8.942, 3.5768, 1.7884], [8.942, 5.3652, 0.0], [7.1536, 3.5768, 3.5768], [7.1536, 5.3652, 5.3652], [8.942, 3.5768, 5.3652], [8.942, 5.3652, 3.5768], [7.1536, 3.5768, 7.1536], [7.1536, 5.3652, 8.942], [8.942, 3.5768, 8.942], [8.942, 5.3652, 7.1536], [7.1536, 7.1536, 0.0], [7.1536, 8.942, 1.7884], [8.942, 7.1536, 1.7884], [8.942, 8.942, 0.0], [7.1536, 7.1536, 3.5768], [7.1536, 8.942, 5.3652], [8.942, 7.1536, 5.3652], [8.942, 8.942, 3.5768], [7.1536, 7.1536, 7.1536], [7.1536, 8.942, 8.942], [8.942, 7.1536, 8.942], [8.942, 8.942, 7.1536]]}, "relaxed_by_dft_angstrom": {"symbols": ["Cu", "Cu", "Cu", "Cu", "Cu", "Cu", "Cu", "Cu", "Cu", "Cu", "Cu", "Cu", "Cu", "Cu", "Cu", "Cu", "Cu", "Cu", "Cu", "Cu", "Cu", "Cu", "Cu", "Cu", "Cu", "Cu", "Cu", "Cu", "Cu", "Cu", "Cu", "Cu", "Cu", "Cu", "Cu", "Cu", "Cu", "Cu", "Cu", "Cu", "Cu", "Cu", "Cu", "Cu", "Cu", "Cu", "Cu", "Cu", "Cu", "Cu", "Cu", "Cu", "Cu", "Cu", "Cu", "Cu", "Cu", "Cu", "Cu", "Cu", "Cu", "Cu", "Cu", "Cu", "Cu", "Cu", "Cu", "Cu", "Cu", "Cu", "Cu", "Cu", "Cu", "Cu", "Cu", "Cu", "Cu", "Cu", "Cu", "Cu", "Cu", "Cu", "Cu", "Cu", "Cu", "Cu", "Cu", "Cu", "Cu", "Cu", "Cu", "Cu", "Cu", "Cu", "Cu", "Cu", "Cu", "Cu", "Cu", "Cu", "Cu", "Cu", "Cu", "Cu", "Cu", "Cu", "Cu", "Cu"], "cell": [[10.7304, 0.0, 0.0], [0.0, 10.7304, 0.0], [0.0, 0.0, 10.7304]], "positions": [[-0.0, -0.0, -0.0], [-0.0, 1.7884, 1.7884], [1.7884, -0.0, 1.7884], [1.7884, 1.7884, -0.0], [-0.0, -0.0, 3.5768], [-0.0, 1.7884, 5.3652], [1.7884, -0.0, 5.3652], [1.7884, 1.7884, 3.5768], [-0.0, -0.0, 7.1536], [-0.0, 1.7884, 8.942], [1.7884, -0.0, 8.942], [1.7884, 1.7884, 7.1536], [-0.0, 3.5768, -0.0], [-0.0, 5.3652, 1.7884], [1.7884, 3.5768, 1.7884], [1.7884, 5.3652, -0.0], [-0.0, 3.5768, 3.5768], [-0.0, 5.3652, 5.3652], [1.7884, 3.5768, 5.3652], [1.7884, 5.3652, 3.5768], [-0.0, 3.5768, 7.1536], [-0.0, 5.3652, 8.942], [1.7884, 3.5768, 8.942], [1.7884, 5.3652, 7.1536], [-0.0, 7.1536, -0.0], [-0.0, 8.942, 1.7884], [1.7884, 7.1536, 1.7884], [1.7884, 8.942, -0.0], [-0.0, 7.1536, 3.5768], [-0.0, 8.942, 5.3652], [1.7884, 7.1536, 5.3652], [1.7884, 8.942, 3.5768], [-0.0, 7.1536, 7.1536], [-0.0, 8.942, 8.942], [1.7884, 7.1536, 8.942], [1.7884, 8.942, 7.1536], [3.5768, -0.0, -0.0], [3.5768, 1.7884, 1.7884], [5.3652, -0.0, 1.7884], [5.3652, 1.7884, -0.0], [3.5768, -0.0, 3.5768], [3.5768, 1.7884, 5.3652], [5.3652, -0.0, 5.3652], [5.3652, 1.7884, 3.5768], [3.5768, -0.0, 7.1536], [3.5768, 1.7884, 8.942], [5.3652, -0.0, 8.942], [5.3652, 1.7884, 7.1536], [3.5768, 3.5768, -0.0], [3.5768, 5.3652, 1.7884], [5.3652, 3.5768, 1.7884], [5.3652, 5.3652, -0.0], [3.5768, 3.5768, 3.5768], [3.5768, 5.3652, 5.3652], [5.3652, 3.5768, 5.3652], [5.3652, 5.3652, 3.5768], [3.5768, 3.5768, 7.1536], [3.5768, 5.3652, 8.942], [5.3652, 3.5768, 8.942], [5.3652, 5.3652, 7.1536], [3.5768, 7.1536, -0.0], [3.5768, 8.942, 1.7884], [5.3652, 7.1536, 1.7884], [5.3652, 8.942, -0.0], [3.5768, 7.1536, 3.5768], [3.5768, 8.942, 5.3652], [5.3652, 7.1536, 5.3652], [5.3652, 8.942, 3.5768], [3.5768, 7.1536, 7.1536], [3.5768, 8.942, 8.942], [5.3652, 7.1536, 8.942], [5.3652, 8.942, 7.1536], [7.1536, -0.0, -0.0], [7.1536, 1.7884, 1.7884], [8.942, -0.0, 1.7884], [8.942, 1.7884, -0.0], [7.1536, -0.0, 3.5768], [7.1536, 1.7884, 5.3652], [8.942, -0.0, 5.3652], [8.942, 1.7884, 3.5768], [7.1536, -0.0, 7.1536], [7.1536, 1.7884, 8.942], [8.942, -0.0, 8.942], [8.942, 1.7884, 7.1536], [7.1536, 3.5768, -0.0], [7.1536, 5.3652, 1.7884], [8.942, 3.5768, 1.7884], [8.942, 5.3652, -0.0], [7.1536, 3.5768, 3.5768], [7.1536, 5.3652, 5.3652], [8.942, 3.5768, 5.3652], [8.942, 5.3652, 3.5768], [7.1536, 3.5768, 7.1536], [7.1536, 5.3652, 8.942], [8.942, 3.5768, 8.942], [8.942, 5.3652, 7.1536], [7.1536, 7.1536, -0.0], [7.1536, 8.942, 1.7884], [8.942, 7.1536, 1.7884], [8.942, 8.942, -0.0], [7.1536, 7.1536, 3.5768], [7.1536, 8.942, 5.3652], [8.942, 7.1536, 5.3652], [8.942, 8.942, 3.5768], [7.1536, 7.1536, 7.1536], [7.1536, 8.942, 8.942], [8.942, 7.1536, 8.942], [8.942, 8.942, 7.1536]]}}, {"cell": "grain with one W", "site": "in place of one Cu, 12 neighbours at 2.57 Å and the next at 3.58", "energy_from_the_grain_eV": 0.0, "dft_version": "0.2.0", "k_mesh": [6, 6, 6], "energy_eV": -719937.2214118827, "stress_GPa": [[-0.7915, 0.0, -0.0], [0.0, -0.7915, -0.0], [-0.0, -0.0, -0.7915]], "total_site_moment_bohr_magnetons": 0.0, "start_made_by": "relaxation in the learned potential PET-OMat", "start_angstrom": {"symbols": ["W", "Cu", "Cu", "Cu", "Cu", "Cu", "Cu", "Cu", "Cu", "Cu", "Cu", "Cu", "Cu", "Cu", "Cu", "Cu", "Cu", "Cu", "Cu", "Cu", "Cu", "Cu", "Cu", "Cu", "Cu", "Cu", "Cu", "Cu", "Cu", "Cu", "Cu", "Cu", "Cu", "Cu", "Cu", "Cu", "Cu", "Cu", "Cu", "Cu", "Cu", "Cu", "Cu", "Cu", "Cu", "Cu", "Cu", "Cu", "Cu", "Cu", "Cu", "Cu", "Cu", "Cu", "Cu", "Cu", "Cu", "Cu", "Cu", "Cu", "Cu", "Cu", "Cu", "Cu", "Cu", "Cu", "Cu", "Cu", "Cu", "Cu", "Cu", "Cu", "Cu", "Cu", "Cu", "Cu", "Cu", "Cu", "Cu", "Cu", "Cu", "Cu", "Cu", "Cu", "Cu", "Cu", "Cu", "Cu", "Cu", "Cu", "Cu", "Cu", "Cu", "Cu", "Cu", "Cu", "Cu", "Cu", "Cu", "Cu", "Cu", "Cu", "Cu", "Cu", "Cu", "Cu", "Cu", "Cu"], "cell": [[10.7304, 0.0, 0.0], [0.0, 10.7304, 0.0], [0.0, 0.0, 10.7304]], "positions": [[0.001142, 0.002503, 0.005775], [0.001142, 1.815783, 1.819055], [1.814421, 0.002503, 1.819055], [1.814421, 1.815783, 0.005775], [0.001142, 0.002503, 3.590564], [0.001142, 1.793497, 5.370975], [1.792135, 0.002503, 5.370975], [1.796237, 1.797598, 3.592407], [0.001142, 0.002503, 7.151387], [0.001142, 1.815783, 8.922896], [1.814421, 0.002503, 8.922896], [1.796237, 1.797598, 7.149543], [0.001142, 3.587292, 0.005775], [0.001142, 5.367703, 1.796769], [1.796237, 3.589135, 1.80087], [1.792135, 5.367703, 0.005775], [0.001142, 3.590861, 3.594133], [0.001142, 5.367703, 5.370975], [1.792708, 3.58326, 5.370975], [1.792708, 5.367703, 3.586532], [0.001142, 3.590861, 7.147818], [0.001142, 5.367703, 8.945181], [1.796237, 3.589135, 8.94108], [1.792708, 5.367703, 7.155418], [0.001142, 7.148115, 0.005775], [0.001142, 8.919624, 1.819055], [1.796237, 7.146271, 1.80087], [1.814421, 8.919624, 0.005775], [0.001142, 7.144546, 3.594133], [0.001142, 8.941909, 5.370975], [1.792708, 7.152146, 5.370975], [1.796237, 8.937808, 3.592407], [0.001142, 7.144546, 7.147818], [0.001142, 8.919624, 8.922896], [1.796237, 7.146271, 8.94108], [1.796237, 8.937808, 7.149543], [3.58593, 0.002503, 0.005775], [3.587774, 1.797598, 1.80087], [5.366342, 0.002503, 1.796769], [5.366342, 1.793497, 0.005775], [3.589499, 0.002503, 3.594133], [3.581899, 1.79407, 5.370975], [5.366342, 0.002503, 5.370975], [5.366342, 1.79407, 3.586532], [3.589499, 0.002503, 7.147818], [3.587774, 1.797598, 8.94108], [5.366342, 0.002503, 8.945181], [5.366342, 1.79407, 7.155418], [3.589499, 3.590861, 0.005775], [3.581899, 5.367703, 1.797342], [5.366342, 3.58326, 1.797342], [5.366342, 5.367703, 0.005775], [3.582001, 3.583362, 3.586634], [3.58076, 5.367703, 5.370975], [5.366342, 3.582122, 5.370975], [5.366342, 5.367703, 3.585394], [3.582001, 3.583362, 7.155316], [3.581899, 5.367703, 8.944608], [5.366342, 3.58326, 8.944608], [5.366342, 5.367703, 7.156556], [3.589499, 7.144546, 0.005775], [3.587774, 8.937808, 1.80087], [5.366342, 7.152146, 1.797342], [5.366342, 8.941909, 0.005775], [3.582001, 7.152044, 3.586634], [3.581899, 8.941336, 5.370975], [5.366342, 7.153284, 5.370975], [5.366342, 8.941336, 3.586532], [3.582001, 7.152044, 7.155316], [3.587774, 8.937808, 8.94108], [5.366342, 7.152146, 8.944608], [5.366342, 8.941336, 7.155418], [7.146753, 0.002503, 0.005775], [7.144909, 1.797598, 1.80087], [8.918262, 0.002503, 1.819055], [8.918262, 1.815783, 0.005775], [7.143184, 0.002503, 3.594133], [7.150784, 1.79407, 5.370975], [8.940548, 0.002503, 5.370975], [8.936446, 1.797598, 3.592407], [7.143184, 0.002503, 7.147818], [7.144909, 1.797598, 8.94108], [8.918262, 0.002503, 8.922896], [8.936446, 1.797598, 7.149543], [7.143184, 3.590861, 0.005775], [7.150784, 5.367703, 1.797342], [8.936446, 3.589135, 1.80087], [8.940548, 5.367703, 0.005775], [7.150683, 3.583362, 3.586634], [7.151923, 5.367703, 5.370975], [8.939975, 3.58326, 5.370975], [8.939975, 5.367703, 3.586532], [7.150683, 3.583362, 7.155316], [7.150784, 5.367703, 8.944608], [8.936446, 3.589135, 8.94108], [8.939975, 5.367703, 7.155418], [7.143184, 7.144546, 0.005775], [7.144909, 8.937808, 1.80087], [8.936446, 7.146271, 1.80087], [8.918262, 8.919624, 0.005775], [7.150683, 7.152044, 3.586634], [7.150784, 8.941336, 5.370975], [8.939975, 7.152146, 5.370975], [8.936446, 8.937808, 3.592407], [7.150683, 7.152044, 7.155316], [7.144909, 8.937808, 8.94108], [8.936446, 7.146271, 8.94108], [8.936446, 8.937808, 7.149543]]}, "relaxed_by_dft_angstrom": {"symbols": ["W", "Cu", "Cu", "Cu", "Cu", "Cu", "Cu", "Cu", "Cu", "Cu", "Cu", "Cu", "Cu", "Cu", "Cu", "Cu", "Cu", "Cu", "Cu", "Cu", "Cu", "Cu", "Cu", "Cu", "Cu", "Cu", "Cu", "Cu", "Cu", "Cu", "Cu", "Cu", "Cu", "Cu", "Cu", "Cu", "Cu", "Cu", "Cu", "Cu", "Cu", "Cu", "Cu", "Cu", "Cu", "Cu", "Cu", "Cu", "Cu", "Cu", "Cu", "Cu", "Cu", "Cu", "Cu", "Cu", "Cu", "Cu", "Cu", "Cu", "Cu", "Cu", "Cu", "Cu", "Cu", "Cu", "Cu", "Cu", "Cu", "Cu", "Cu", "Cu", "Cu", "Cu", "Cu", "Cu", "Cu", "Cu", "Cu", "Cu", "Cu", "Cu", "Cu", "Cu", "Cu", "Cu", "Cu", "Cu", "Cu", "Cu", "Cu", "Cu", "Cu", "Cu", "Cu", "Cu", "Cu", "Cu", "Cu", "Cu", "Cu", "Cu", "Cu", "Cu", "Cu", "Cu", "Cu", "Cu"], "cell": [[10.7304, 0.0, 0.0], [0.0, 10.7304, 0.0], [0.0, 0.0, 10.7304]], "positions": [[0.001142, 0.002503, 0.005775], [0.001142, 1.819637, 1.822909], [1.818275, 0.002503, 1.822909], [1.818275, 1.819637, 0.005775], [0.001142, 0.002503, 3.587692], [0.001142, 1.792712, 5.370975], [1.79135, 0.002503, 5.370975], [1.795802, 1.797163, 3.592151], [0.001142, 0.002503, 7.154258], [0.001142, 1.819637, 8.919041], [1.818275, 0.002503, 8.919041], [1.795802, 1.797163, 7.149799], [0.001142, 3.58442, 0.005775], [0.001142, 5.367703, 1.795984], [1.795802, 3.588879, 1.800435], [1.79135, 5.367703, 0.005775], [0.001142, 3.591684, 3.594956], [0.001142, 5.367703, 5.370975], [1.793, 3.582814, 5.370975], [1.793, 5.367703, 3.586086], [0.001142, 3.591684, 7.146994], [0.001142, 5.367703, 8.945967], [1.795802, 3.588879, 8.941515], [1.793, 5.367703, 7.155864], [0.001142, 7.150986, 0.005775], [0.001142, 8.915769, 1.822909], [1.795802, 7.146527, 1.800435], [1.818275, 8.915769, 0.005775], [0.001142, 7.143722, 3.594956], [0.001142, 8.942695, 5.370975], [1.793, 7.152592, 5.370975], [1.795802, 8.938243, 3.592151], [0.001142, 7.143722, 7.146994], [0.001142, 8.915769, 8.919041], [1.795802, 7.146527, 8.941515], [1.795802, 8.938243, 7.149799], [3.583059, 0.002503, 0.005775], [3.587518, 1.797163, 1.800435], [5.366342, 0.002503, 1.795984], [5.366342, 1.792712, 0.005775], [3.590323, 0.002503, 3.594956], [3.581453, 1.794362, 5.370975], [5.366342, 0.002503, 5.370975], [5.366342, 1.794362, 3.586086], [3.590323, 0.002503, 7.146994], [3.587518, 1.797163, 8.941515], [5.366342, 0.002503, 8.945967], [5.366342, 1.794362, 7.155864], [3.590323, 3.591684, 0.005775], [3.581453, 5.367703, 1.797634], [5.366342, 3.582814, 1.797634], [5.366342, 5.367703, 0.005775], [3.581054, 3.582415, 3.585687], [3.580719, 5.367703, 5.370975], [5.366342, 3.58208, 5.370975], [5.366342, 5.367703, 3.585352], [3.581054, 3.582415, 7.156263], [3.581453, 5.367703, 8.944316], [5.366342, 3.582814, 8.944316], [5.366342, 5.367703, 7.156598], [3.590323, 7.143722, 0.005775], [3.587518, 8.938243, 1.800435], [5.366342, 7.152592, 1.797634], [5.366342, 8.942695, 0.005775], [3.581054, 7.152991, 3.585687], [3.581453, 8.941044, 5.370975], [5.366342, 7.153326, 5.370975], [5.366342, 8.941044, 3.586086], [3.581054, 7.152991, 7.156263], [3.587518, 8.938243, 8.941515], [5.366342, 7.152592, 8.944316], [5.366342, 8.941044, 7.155864], [7.149625, 0.002503, 0.005775], [7.145166, 1.797163, 1.800435], [8.914408, 0.002503, 1.822909], [8.914408, 1.819637, 0.005775], [7.142361, 0.002503, 3.594956], [7.151231, 1.794362, 5.370975], [8.941333, 0.002503, 5.370975], [8.936882, 1.797163, 3.592151], [7.142361, 0.002503, 7.146994], [7.145166, 1.797163, 8.941515], [8.914408, 0.002503, 8.919041], [8.936882, 1.797163, 7.149799], [7.142361, 3.591684, 0.005775], [7.151231, 5.367703, 1.797634], [8.936882, 3.588879, 1.800435], [8.941333, 5.367703, 0.005775], [7.151629, 3.582415, 3.585687], [7.151965, 5.367703, 5.370975], [8.939683, 3.582814, 5.370975], [8.939683, 5.367703, 3.586086], [7.151629, 3.582415, 7.156263], [7.151231, 5.367703, 8.944316], [8.936882, 3.588879, 8.941515], [8.939683, 5.367703, 7.155864], [7.142361, 7.143722, 0.005775], [7.145166, 8.938243, 1.800435], [8.936882, 7.146527, 1.800435], [8.914408, 8.915769, 0.005775], [7.151629, 7.152991, 3.585687], [7.151231, 8.941044, 5.370975], [8.939683, 7.152592, 5.370975], [8.936882, 8.938243, 3.592151], [7.151629, 7.152991, 7.156263], [7.145166, 8.938243, 8.941515], [8.936882, 7.146527, 8.941515], [8.936882, 8.938243, 7.149799]]}}, {"cell": "clean Σ5(210) tilt boundary", "dft_version": "0.2.0", "k_mesh": [5, 4, 2], "energy_eV": -583541.2245810655, "stress_GPa": [[1.6863, 0.0022, -0.0422], [0.0022, 2.2322, -0.0148], [-0.0422, -0.0148, 0.4077]], "total_site_moment_bohr_magnetons": 0.0, "start_made_by": "relaxation in the learned potential PET-OMat", "start_angstrom": {"symbols": ["Cu", "Cu", "Cu", "Cu", "Cu", "Cu", "Cu", "Cu", "Cu", "Cu", "Cu", "Cu", "Cu", "Cu", "Cu", "Cu", "Cu", "Cu", "Cu", "Cu", "Cu", "Cu", "Cu", "Cu", "Cu", "Cu", "Cu", "Cu", "Cu", "Cu", "Cu", "Cu", "Cu", "Cu", "Cu", "Cu", "Cu", "Cu", "Cu", "Cu", "Cu", "Cu", "Cu", "Cu", "Cu", "Cu", "Cu", "Cu", "Cu", "Cu", "Cu", "Cu", "Cu", "Cu", "Cu", "Cu", "Cu", "Cu", "Cu", "Cu", "Cu", "Cu", "Cu", "Cu", "Cu", "Cu", "Cu", "Cu", "Cu", "Cu", "Cu", "Cu", "Cu", "Cu", "Cu", "Cu", "Cu", "Cu", "Cu", "Cu", "Cu", "Cu", "Cu", "Cu", "Cu", "Cu", "Cu", "Cu"], "cell": [[7.1536, 0.0, 0.0], [0.0, 7.997968, -0.0], [1.758593, 0.866447, 18.300013]], "positions": [[3.562939, 0.94351, 14.136372], [5.345896, 2.512504, 15.267033], [3.558247, 4.099285, 15.811182], [3.557075, 1.659672, 16.693875], [5.344671, 3.305756, 17.542357], [7.162472, 0.019972, 0.011272], [1.796867, 1.599619, 0.7802], [3.584463, 3.245703, 1.628682], [3.583291, 0.806091, 2.511375], [1.795642, 2.392871, 3.055524], [1.790199, 7.960849, 4.186185], [5.35631, 2.478692, 12.999108], [3.5673, 4.066663, 12.468196], [3.568505, 1.630725, 11.571535], [5.35801, 3.269943, 10.727348], [1.781552, 0.850951, 9.980081], [3.570769, 2.452688, 9.161279], [5.359986, 4.054424, 8.342476], [1.783528, 1.635432, 7.595209], [3.573033, 3.27465, 6.751022], [3.574239, 0.838712, 5.854361], [1.785228, 2.426683, 5.32345], [5.351339, 4.942494, 14.136372], [7.134296, 6.511488, 15.267033], [5.346647, 8.098268, 15.811182], [5.345475, 5.658656, 16.693875], [7.133071, 7.30474, 17.542357], [1.797272, 4.018956, 0.011272], [3.585267, 5.598603, 0.7802], [5.372863, 7.244687, 1.628682], [5.371691, 4.805074, 2.511375], [3.584042, 6.391855, 3.055524], [3.578599, 3.961865, 4.186185], [7.14471, 6.477676, 12.999108], [5.3557, 8.065647, 12.468196], [5.356905, 5.629709, 11.571535], [7.14641, 7.268927, 10.727348], [3.569952, 4.849935, 9.980081], [5.359169, 6.451671, 9.161279], [7.148386, 8.053408, 8.342476], [3.571928, 5.634416, 7.595209], [5.361433, 7.273634, 6.751022], [5.362639, 4.837696, 5.854361], [3.573628, 6.425667, 5.32345], [7.139739, 0.94351, 14.136372], [1.769096, 2.512504, 15.267033], [7.135047, 4.099285, 15.811182], [7.133875, 1.659672, 16.693875], [1.767871, 3.305756, 17.542357], [3.585672, 0.019972, 0.011272], [5.373667, 1.599619, 0.7802], [7.161263, 3.245703, 1.628682], [7.160091, 0.806091, 2.511375], [5.372442, 2.392871, 3.055524], [5.366999, 7.960849, 4.186185], [1.77951, 2.478692, 12.999108], [7.1441, 4.066663, 12.468196], [7.145305, 1.630725, 11.571535], [1.78121, 3.269943, 10.727348], [5.358352, 0.850951, 9.980081], [7.147569, 2.452688, 9.161279], [1.783186, 4.054424, 8.342476], [5.360328, 1.635432, 7.595209], [7.149833, 3.27465, 6.751022], [7.151039, 0.838712, 5.854361], [5.362028, 2.426683, 5.32345], [1.774539, 4.942494, 14.136372], [3.557496, 6.511488, 15.267033], [1.769847, 8.098268, 15.811182], [1.768675, 5.658656, 16.693875], [3.556271, 7.30474, 17.542357], [5.374072, 4.018956, 0.011272], [7.162067, 5.598603, 0.7802], [1.796063, 7.244687, 1.628682], [1.794891, 4.805074, 2.511375], [7.160842, 6.391855, 3.055524], [7.155399, 3.961865, 4.186185], [3.56791, 6.477676, 12.999108], [1.7789, 8.065647, 12.468196], [1.780105, 5.629709, 11.571535], [3.56961, 7.268927, 10.727348], [7.146752, 4.849935, 9.980081], [1.782369, 6.451671, 9.161279], [3.571586, 8.053408, 8.342476], [7.148728, 5.634416, 7.595209], [1.784633, 7.273634, 6.751022], [1.785839, 4.837696, 5.854361], [7.150428, 6.425667, 5.32345]]}, "relaxed_by_dft_angstrom": {"symbols": ["Cu", "Cu", "Cu", "Cu", "Cu", "Cu", "Cu", "Cu", "Cu", "Cu", "Cu", "Cu", "Cu", "Cu", "Cu", "Cu", "Cu", "Cu", "Cu", "Cu", "Cu", "Cu", "Cu", "Cu", "Cu", "Cu", "Cu", "Cu", "Cu", "Cu", "Cu", "Cu", "Cu", "Cu", "Cu", "Cu", "Cu", "Cu", "Cu", "Cu", "Cu", "Cu", "Cu", "Cu", "Cu", "Cu", "Cu", "Cu", "Cu", "Cu", "Cu", "Cu", "Cu", "Cu", "Cu", "Cu", "Cu", "Cu", "Cu", "Cu", "Cu", "Cu", "Cu", "Cu", "Cu", "Cu", "Cu", "Cu", "Cu", "Cu", "Cu", "Cu", "Cu", "Cu", "Cu", "Cu", "Cu", "Cu", "Cu", "Cu", "Cu", "Cu", "Cu", "Cu", "Cu", "Cu", "Cu", "Cu"], "cell": [[7.1536, 0.0, 0.0], [0.0, 7.997968, 0.0], [1.758593, 0.866447, 18.300013]], "positions": [[3.562939, 0.94351, 14.136372], [5.345896, 2.512504, 15.267033], [3.558247, 4.099284, 15.811182], [3.557075, 1.659672, 16.693875], [5.344671, 3.305756, 17.542357], [7.162473, 0.019972, 0.011272], [1.796867, 1.599619, 0.7802], [3.584463, 3.245703, 1.628682], [3.583291, 0.806091, 2.511375], [1.795642, 2.392871, 3.055524], [1.790199, 7.960849, 4.186185], [5.35631, 2.478692, 12.999108], [3.5673, 4.066663, 12.468196], [3.568505, 1.630725, 11.571535], [5.35801, 3.269943, 10.727348], [1.781552, 0.850951, 9.980081], [3.570769, 2.452687, 9.161279], [5.359986, 4.054424, 8.342476], [1.783528, 1.635432, 7.595209], [3.573033, 3.27465, 6.751022], [3.574239, 0.838712, 5.854361], [1.785228, 2.426683, 5.32345], [5.351339, 4.942494, 14.136372], [7.134296, 6.511488, 15.267033], [5.346647, 8.098268, 15.811182], [5.345475, 5.658656, 16.693875], [7.133071, 7.30474, 17.542357], [1.797273, 4.018956, 0.011272], [3.585267, 5.598603, 0.7802], [5.372863, 7.244687, 1.628682], [5.371691, 4.805075, 2.511375], [3.584042, 6.391855, 3.055524], [3.578599, 3.961865, 4.186185], [7.14471, 6.477676, 12.999108], [5.3557, 8.065647, 12.468196], [5.356905, 5.629709, 11.571535], [7.14641, 7.268927, 10.727348], [3.569952, 4.849935, 9.980081], [5.359169, 6.451672, 9.161279], [7.148386, 8.053408, 8.342476], [3.571928, 5.634416, 7.595209], [5.361433, 7.273634, 6.751022], [5.362639, 4.837696, 5.854361], [3.573628, 6.425667, 5.32345], [7.139739, 0.94351, 14.136372], [1.769096, 2.512504, 15.267033], [7.135047, 4.099284, 15.811182], [7.133875, 1.659672, 16.693875], [1.767871, 3.305756, 17.542357], [3.585673, 0.019972, 0.011272], [5.373667, 1.599619, 0.7802], [7.161263, 3.245703, 1.628682], [7.160091, 0.806091, 2.511375], [5.372442, 2.392871, 3.055524], [5.366999, 7.960849, 4.186185], [1.77951, 2.478692, 12.999108], [7.1441, 4.066663, 12.468196], [7.145305, 1.630725, 11.571535], [1.78121, 3.269943, 10.727348], [5.358352, 0.850951, 9.980081], [7.147569, 2.452687, 9.161279], [1.783186, 4.054424, 8.342476], [5.360328, 1.635432, 7.595209], [7.149833, 3.27465, 6.751022], [7.151039, 0.838712, 5.854361], [5.362028, 2.426683, 5.32345], [1.774539, 4.942494, 14.136372], [3.557496, 6.511488, 15.267033], [1.769847, 8.098268, 15.811182], [1.768675, 5.658656, 16.693875], [3.556271, 7.30474, 17.542357], [5.374073, 4.018956, 0.011272], [7.162067, 5.598603, 0.7802], [1.796063, 7.244687, 1.628682], [1.794891, 4.805075, 2.511375], [7.160842, 6.391855, 3.055524], [7.155399, 3.961865, 4.186185], [3.56791, 6.477676, 12.999108], [1.7789, 8.065647, 12.468196], [1.780105, 5.629709, 11.571535], [3.56961, 7.268927, 10.727348], [7.146752, 4.849935, 9.980081], [1.782369, 6.451672, 9.161279], [3.571586, 8.053408, 8.342476], [7.148728, 5.634416, 7.595209], [1.784633, 7.273634, 6.751022], [1.785839, 4.837696, 5.854361], [7.150428, 6.425667, 5.32345]]}}, {"cell": "Σ5(210) tilt boundary with one W", "site": "in place of one Cu, 0.0 Å from site 3, 12 neighbours at 2.62–2.70 Å and the next at 3.50", "energy_from_the_grain_eV": -0.516, "dft_version": "0.2.0", "k_mesh": [5, 4, 2], "energy_eV": -587305.5926484826, "stress_GPa": [[1.2565, -0.0062, -0.0755], [-0.0062, 1.9978, 0.0707], [-0.0755, 0.0707, -0.5082]], "total_site_moment_bohr_magnetons": 0.0, "start_made_by": "relaxation in the learned potential PET-OMat", "start_angstrom": {"symbols": ["Cu", "Cu", "Cu", "Cu", "Cu", "Cu", "Cu", "Cu", "Cu", "Cu", "Cu", "Cu", "Cu", "Cu", "Cu", "Cu", "Cu", "Cu", "Cu", "Cu", "Cu", "Cu", "Cu", "Cu", "Cu", "Cu", "Cu", "Cu", "Cu", "Cu", "Cu", "Cu", "Cu", "Cu", "Cu", "Cu", "Cu", "Cu", "Cu", "Cu", "Cu", "Cu", "Cu", "Cu", "Cu", "Cu", "Cu", "Cu", "Cu", "Cu", "Cu", "Cu", "Cu", "Cu", "Cu", "Cu", "Cu", "Cu", "Cu", "Cu", "Cu", "Cu", "Cu", "Cu", "Cu", "Cu", "Cu", "Cu", "Cu", "Cu", "Cu", "Cu", "Cu", "Cu", "Cu", "Cu", "W", "Cu", "Cu", "Cu", "Cu", "Cu", "Cu", "Cu", "Cu", "Cu", "Cu", "Cu"], "cell": [[7.1536, 0.0, 0.0], [0.0, 7.997968, 0.0], [1.758593, 0.866447, 18.300013]], "positions": [[3.565778, 0.944749, 14.142065], [5.346314, 2.50536, 15.268795], [3.557833, 4.094683, 15.796031], [3.553329, 1.66224, 16.694698], [5.344069, 3.305908, 17.531459], [7.161744, 0.0286, 0.021662], [1.792763, 1.604465, 0.778988], [3.582978, 3.240885, 1.600539], [3.581439, 0.80548, 2.485887], [1.808749, 2.401067, 3.056838], [1.809887, 7.970234, 4.190553], [5.357085, 2.482485, 13.005947], [3.567184, 4.070166, 12.480352], [3.569128, 1.631516, 11.584994], [5.358182, 3.273244, 10.743389], [1.779796, 0.854419, 9.995249], [3.571413, 2.452088, 9.186529], [5.358885, 4.057094, 8.370095], [1.781642, 1.636431, 7.612488], [3.573995, 3.265011, 6.793256], [3.575327, 0.830123, 5.893269], [1.805963, 2.425243, 5.339072], [5.352614, 4.945473, 14.137272], [7.133296, 6.51217, 15.270016], [5.345065, 8.096127, 15.818597], [5.344953, 5.657899, 16.688656], [7.135721, 7.312452, 17.540542], [1.797677, 4.020963, -0.008547], [3.583734, 5.611518, 0.765792], [5.381087, 7.253604, 1.629782], [5.343765, 4.813593, 2.484894], [3.582983, 6.411573, 3.054227], [3.579353, 3.984381, 4.191059], [7.144766, 6.480346, 13.004155], [5.355058, 8.067773, 12.478967], [5.356778, 5.63448, 11.580266], [7.147088, 7.274213, 10.737602], [3.57057, 4.854675, 9.995861], [5.361191, 6.460348, 9.174257], [7.149134, 8.060326, 8.346198], [3.57267, 5.646409, 7.618377], [5.373903, 7.278628, 6.758586], [5.334783, 4.841013, 5.89139], [3.574675, 6.440416, 5.332974], [7.137407, 0.941195, 14.14447], [1.768109, 2.50462, 15.26413], [7.13481, 4.095579, 15.796368], [7.136432, 1.661387, 16.694894], [1.766777, 3.307775, 17.530642], [3.58471, 0.025837, 0.00853], [5.375388, 1.603642, 0.778849], [7.159792, 3.258264, 1.615234], [7.159719, 0.816711, 2.546939], [5.35579, 2.398811, 3.055948], [5.347832, 7.970692, 4.190335], [1.779128, 2.481746, 13.0025], [7.144827, 4.070163, 12.472323], [7.14519, 1.629643, 11.588552], [1.781527, 3.2738, 10.741853], [5.361196, 0.854218, 9.995048], [7.147789, 2.453635, 9.185206], [1.785748, 4.057415, 8.369594], [5.363444, 1.636174, 7.612001], [7.151217, 3.282681, 6.77786], [7.152322, 0.843765, 5.826976], [5.344645, 2.42593, 5.338951], [1.773447, 4.945656, 14.140857], [3.557308, 6.51061, 15.270601], [1.770251, 8.097009, 15.810452], [1.767734, 5.657579, 16.690528], [3.55206, 7.312543, 17.540796], [5.371537, 4.021316, -0.008239], [7.161332, 5.605481, 0.76539], [1.785433, 7.253692, 1.629883], [1.820236, 4.814138, 2.486325], [7.159437, 6.367499, 3.057152], [7.155087, 3.932708, 4.194963], [3.567955, 6.481267, 13.005078], [1.779884, 8.068161, 12.48084], [1.780816, 5.633896, 11.581306], [3.569716, 7.273776, 10.73707], [7.147041, 4.854321, 9.992303], [1.781487, 6.460067, 9.174465], [3.572171, 8.058244, 8.356744], [7.149545, 5.642867, 7.619969], [1.773986, 7.279167, 6.7583], [1.815805, 4.84051, 5.889921], [7.151792, 6.389607, 5.32673]]}, "relaxed_by_dft_angstrom": {"symbols": ["Cu", "Cu", "Cu", "Cu", "Cu", "Cu", "Cu", "Cu", "Cu", "Cu", "Cu", "Cu", "Cu", "Cu", "Cu", "Cu", "Cu", "Cu", "Cu", "Cu", "Cu", "Cu", "Cu", "Cu", "Cu", "Cu", "Cu", "Cu", "Cu", "Cu", "Cu", "Cu", "Cu", "Cu", "Cu", "Cu", "Cu", "Cu", "Cu", "Cu", "Cu", "Cu", "Cu", "Cu", "Cu", "Cu", "Cu", "Cu", "Cu", "Cu", "Cu", "Cu", "Cu", "Cu", "Cu", "Cu", "Cu", "Cu", "Cu", "Cu", "Cu", "Cu", "Cu", "Cu", "Cu", "Cu", "Cu", "Cu", "Cu", "Cu", "Cu", "Cu", "Cu", "Cu", "Cu", "Cu", "W", "Cu", "Cu", "Cu", "Cu", "Cu", "Cu", "Cu", "Cu", "Cu", "Cu", "Cu"], "cell": [[7.1536, 0.0, 0.0], [0.0, 7.997968, 0.0], [1.758593, 0.866447, 18.300013]], "positions": [[3.564088, 0.93933, 14.142694], [5.34433, 2.503399, 15.266954], [3.555699, 4.091149, 15.811948], [3.551993, 1.661864, 16.696348], [5.345102, 3.301509, 17.532402], [7.161023, 0.030513, 0.020089], [1.794089, 1.607533, 0.781618], [3.583243, 3.245874, 1.598651], [3.581447, 0.805501, 2.47267], [1.810521, 2.405427, 3.057201], [1.81056, 7.98066, 4.191317], [5.356269, 2.478828, 13.00728], [3.568022, 4.066819, 12.463886], [3.570632, 1.631278, 11.587578], [5.361821, 3.27104, 10.743885], [1.779091, 0.855266, 9.996476], [3.571642, 2.450855, 9.18714], [5.358324, 4.057617, 8.375676], [1.78511, 1.637933, 7.612165], [3.57346, 3.271061, 6.795668], [3.574674, 0.827293, 5.903718], [1.807538, 2.427135, 5.343149], [5.349143, 4.936624, 14.13742], [7.1332, 6.510421, 15.26416], [5.345358, 8.096099, 15.827266], [5.346346, 5.653725, 16.682572], [7.13702, 7.313812, 17.533912], [1.797863, 4.021369, -0.016283], [3.584876, 5.615186, 0.755311], [5.379971, 7.253508, 1.628393], [5.344902, 4.814476, 2.450537], [3.582506, 6.408829, 3.053956], [3.57864, 3.996419, 4.192387], [7.147201, 6.471965, 13.002496], [5.356571, 8.063508, 12.476253], [5.356909, 5.635222, 11.583399], [7.147138, 7.274212, 10.738711], [3.572519, 4.854022, 9.997566], [5.363052, 6.463908, 9.176169], [7.14931, 8.062149, 8.345183], [3.572924, 5.652422, 7.627017], [5.373203, 7.278225, 6.756096], [5.33707, 4.840481, 5.922362], [3.5741, 6.433336, 5.330474], [7.138566, 0.939158, 14.145261], [1.770209, 2.499911, 15.257217], [7.136759, 4.091822, 15.797471], [7.138104, 1.664468, 16.694913], [1.765825, 3.304326, 17.524729], [3.584837, 0.026226, 0.007095], [5.373596, 1.606336, 0.783668], [7.158606, 3.258101, 1.601831], [7.158464, 0.825173, 2.528123], [5.352312, 2.405974, 3.05916], [5.34519, 7.981683, 4.189873], [1.780861, 2.476739, 12.99997], [7.144826, 4.065029, 12.465363], [7.144449, 1.625775, 11.596725], [1.779243, 3.271263, 10.741891], [5.362481, 0.854541, 9.998572], [7.148817, 2.451486, 9.192167], [1.786688, 4.058807, 8.378156], [5.361035, 1.638177, 7.614604], [7.152056, 3.277518, 6.795387], [7.152179, 0.849605, 5.845599], [5.342869, 2.427405, 5.345698], [1.777108, 4.93647, 14.138378], [3.558089, 6.506762, 15.267849], [1.770199, 8.095542, 15.820816], [1.766875, 5.658671, 16.686948], [3.551792, 7.312306, 17.537232], [5.371263, 4.019632, -0.021081], [7.15923, 5.608668, 0.761376], [1.785498, 7.253171, 1.629493], [1.817903, 4.814096, 2.454328], [7.157715, 6.373499, 3.055396], [7.155401, 3.935954, 4.200656], [3.566192, 6.477131, 13.004914], [1.779302, 8.064324, 12.469607], [1.781255, 5.631507, 11.580784], [3.570296, 7.274002, 10.737641], [7.145797, 4.856492, 9.994469], [1.77963, 6.462375, 9.178441], [3.572205, 8.059673, 8.356466], [7.150098, 5.644153, 7.621903], [1.774745, 7.277307, 6.758711], [1.813247, 4.840583, 5.923596], [7.151893, 6.394023, 5.326454]]}}, {"cell": "Σ5(210) tilt boundary with one W", "site": "in place of one Cu, 0.2 Å from site 2, 11 neighbours at 2.51–2.74 Å and the next at 3.14", "energy_from_the_grain_eV": -0.432, "dft_version": "0.2.0", "k_mesh": [5, 4, 2], "energy_eV": -587305.5214708919, "stress_GPa": [[1.1161, -0.0082, -0.0801], [-0.0082, 1.6529, 0.4453], [-0.0801, 0.4453, 0.035]], "total_site_moment_bohr_magnetons": 0.0, "start_made_by": "relaxation in the learned potential PET-OMat", "start_angstrom": {"symbols": ["Cu", "Cu", "Cu", "Cu", "Cu", "Cu", "Cu", "Cu", "Cu", "Cu", "Cu", "Cu", "Cu", "Cu", "Cu", "Cu", "Cu", "Cu", "Cu", "Cu", "Cu", "Cu", "Cu", "Cu", "Cu", "Cu", "Cu", "Cu", "Cu", "Cu", "Cu", "Cu", "Cu", "Cu", "Cu", "Cu", "Cu", "Cu", "Cu", "Cu", "Cu", "Cu", "Cu", "Cu", "Cu", "Cu", "Cu", "Cu", "Cu", "Cu", "Cu", "Cu", "W", "Cu", "Cu", "Cu", "Cu", "Cu", "Cu", "Cu", "Cu", "Cu", "Cu", "Cu", "Cu", "Cu", "Cu", "Cu", "Cu", "Cu", "Cu", "Cu", "Cu", "Cu", "Cu", "Cu", "Cu", "Cu", "Cu", "Cu", "Cu", "Cu", "Cu", "Cu", "Cu", "Cu", "Cu", "Cu"], "cell": [[7.1536, 0.0, 0.0], [0.0, 7.997968, 0.0], [1.758593, 0.866447, 18.300013]], "positions": [[3.558431, 0.963115, 14.141791], [5.345609, 2.580046, 15.258714], [3.555517, 4.171909, 15.811384], [3.555192, 1.743987, 16.69826], [5.34408, 3.390746, 17.520547], [7.161565, 0.12302, 0.06424], [1.798146, 1.695058, 0.79213], [3.584108, 3.368162, 1.567397], [3.583829, 0.866945, 2.525582], [1.89615, 2.535846, 3.055305], [1.836516, 7.923676, 4.206984], [5.355701, 2.433235, 12.996807], [3.566542, 4.020196, 12.488202], [3.567978, 1.57821, 11.575136], [5.358571, 3.213294, 10.73209], [1.779584, 0.788979, 9.988586], [3.570746, 2.385171, 9.166497], [5.360792, 3.979194, 8.350764], [1.777114, 1.563299, 7.596846], [3.573291, 3.196116, 6.749109], [3.574581, 0.752517, 5.912945], [1.79485, 2.328516, 5.308732], [5.35174, 4.960755, 14.143239], [7.135918, 6.589192, 15.260801], [5.346061, 8.17473, 15.815623], [5.345439, 5.738868, 16.683799], [7.134866, 7.394875, 17.53534], [1.790177, 4.112426, -0.006511], [3.584785, 5.699615, 0.758243], [5.368196, 7.323833, 1.636028], [5.36448, 4.898516, 2.504819], [3.58265, 6.443056, 3.062448], [3.579013, 4.032993, 4.21349], [7.144157, 6.433137, 12.998295], [5.355845, 8.019588, 12.489365], [5.356369, 5.576945, 11.578618], [7.14628, 7.213556, 10.729825], [3.5703, 4.78494, 9.991824], [5.360511, 6.383476, 9.171201], [7.148461, 7.987206, 8.337203], [3.572227, 5.557248, 7.612788], [5.36921, 7.194095, 6.766845], [5.372187, 4.748526, 5.886087], [3.574397, 6.34692, 5.347415], [7.144915, 0.963759, 14.141932], [1.768908, 2.582868, 15.263675], [7.137474, 4.172147, 15.811672], [7.134903, 1.743522, 16.697519], [1.767378, 3.393403, 17.536551], [3.585485, 0.112306, 0.00859], [5.370884, 1.694995, 0.791936], [7.161005, 3.347112, 1.641678], [7.159809, 0.942914, 2.648414], [5.270888, 2.536595, 3.05604], [5.323396, 7.921412, 4.20705], [1.779066, 2.435331, 12.99853], [7.144552, 4.02043, 12.487616], [7.145398, 1.578881, 11.575279], [1.78046, 3.213228, 10.73141], [5.360433, 0.788915, 9.989011], [7.147753, 2.385044, 9.165565], [1.782813, 3.979427, 8.350168], [5.367422, 1.563844, 7.597505], [7.150211, 3.183069, 6.75158], [7.1523, 0.749098, 5.788441], [5.353617, 2.328152, 5.30941], [1.774202, 4.966476, 14.141125], [3.555291, 6.588166, 15.26197], [1.769789, 8.177674, 15.84018], [1.768019, 5.742846, 16.687238], [3.553982, 7.395551, 17.535746], [5.380362, 4.112187, -0.006154], [7.16197, 5.684228, 0.767022], [1.799634, 7.32547, 1.636472], [1.801492, 4.897991, 2.50353], [7.160897, 6.435068, 3.06289], [7.156567, 3.895719, 4.191119], [3.567239, 6.433473, 12.999924], [1.778315, 8.02039, 12.488037], [1.780084, 5.577033, 11.576524], [3.569583, 7.212577, 10.733818], [7.146367, 4.786858, 9.990353], [1.781316, 6.38363, 9.170911], [3.571907, 7.984056, 8.359555], [7.148876, 5.557388, 7.606675], [1.777428, 7.193516, 6.766734], [1.777173, 4.748724, 5.885339], [7.150484, 6.322477, 5.328301]]}, "relaxed_by_dft_angstrom": {"symbols": ["Cu", "Cu", "Cu", "Cu", "Cu", "Cu", "Cu", "Cu", "Cu", "Cu", "Cu", "Cu", "Cu", "Cu", "Cu", "Cu", "Cu", "Cu", "Cu", "Cu", "Cu", "Cu", "Cu", "Cu", "Cu", "Cu", "Cu", "Cu", "Cu", "Cu", "Cu", "Cu", "Cu", "Cu", "Cu", "Cu", "Cu", "Cu", "Cu", "Cu", "Cu", "Cu", "Cu", "Cu", "Cu", "Cu", "Cu", "Cu", "Cu", "Cu", "Cu", "Cu", "W", "Cu", "Cu", "Cu", "Cu", "Cu", "Cu", "Cu", "Cu", "Cu", "Cu", "Cu", "Cu", "Cu", "Cu", "Cu", "Cu", "Cu", "Cu", "Cu", "Cu", "Cu", "Cu", "Cu", "Cu", "Cu", "Cu", "Cu", "Cu", "Cu", "Cu", "Cu", "Cu", "Cu", "Cu", "Cu"], "cell": [[7.1536, 0.0, 0.0], [0.0, 7.997968, 0.0], [1.758593, 0.866447, 18.300013]], "positions": [[3.560267, 0.95977, 14.147873], [5.346397, 2.570342, 15.263257], [3.554854, 4.168054, 15.816565], [3.554399, 1.741922, 16.701438], [5.345012, 3.388568, 17.518421], [7.161188, 0.127277, 0.058106], [1.793453, 1.69626, 0.792845], [3.584076, 3.361828, 1.560693], [3.580534, 0.869332, 2.507635], [1.902583, 2.552747, 3.053968], [1.841993, 7.907335, 4.221626], [5.355439, 2.440083, 13.003512], [3.565557, 4.022578, 12.470857], [3.569261, 1.580077, 11.58103], [5.359159, 3.213538, 10.732369], [1.779977, 0.79231, 9.992605], [3.57129, 2.38547, 9.167398], [5.360592, 3.978518, 8.347681], [1.778906, 1.565834, 7.594506], [3.571991, 3.19134, 6.742091], [3.575067, 0.753252, 5.917307], [1.782151, 2.318757, 5.299406], [5.350028, 4.959198, 14.139001], [7.135712, 6.585178, 15.260371], [5.346992, 8.169348, 15.833834], [5.346357, 5.735709, 16.684526], [7.135918, 7.392422, 17.538803], [1.78641, 4.108745, -0.008515], [3.584868, 5.695915, 0.75606], [5.373934, 7.323553, 1.636419], [5.354605, 4.904649, 2.484706], [3.582707, 6.455914, 3.062533], [3.580126, 4.035917, 4.220371], [7.14678, 6.435337, 12.999293], [5.355506, 8.021594, 12.48803], [5.356163, 5.581121, 11.577785], [7.146146, 7.21423, 10.730449], [3.570575, 4.78507, 9.988862], [5.36244, 6.385763, 9.169022], [7.149969, 7.989275, 8.339901], [3.572184, 5.560673, 7.615206], [5.367752, 7.19566, 6.767597], [5.371361, 4.745739, 5.901377], [3.576174, 6.342337, 5.348607], [7.142413, 0.959245, 14.141937], [1.769557, 2.579353, 15.263018], [7.138969, 4.169528, 15.81421], [7.136502, 1.741056, 16.698104], [1.766798, 3.391737, 17.537088], [3.585896, 0.112696, 0.013854], [5.375172, 1.696183, 0.791784], [7.158833, 3.356294, 1.646164], [7.161375, 0.945591, 2.670662], [5.261892, 2.548292, 3.056234], [5.317093, 7.912289, 4.219308], [1.779612, 2.4388, 13.000576], [7.145516, 4.023215, 12.472461], [7.144497, 1.581684, 11.578884], [1.780177, 3.211662, 10.728369], [5.360398, 0.7901, 9.995234], [7.147456, 2.383927, 9.163971], [1.782584, 3.978452, 8.346813], [5.365947, 1.565478, 7.598389], [7.151273, 3.180518, 6.747395], [7.151713, 0.741743, 5.808007], [5.365542, 2.32156, 5.303888], [1.776022, 4.965297, 14.134792], [3.557299, 6.582549, 15.263525], [1.769536, 8.174712, 15.842662], [1.768123, 5.744108, 16.68375], [3.553633, 7.393572, 17.538264], [5.384236, 4.10878, -0.008748], [7.161947, 5.691849, 0.765603], [1.793656, 7.322621, 1.633605], [1.810881, 4.905874, 2.487664], [7.160436, 6.423977, 3.066011], [7.153758, 3.909014, 4.189633], [3.564754, 6.436878, 13.00199], [1.778793, 8.022971, 12.477851], [1.780533, 5.580316, 11.570009], [3.569918, 7.212732, 10.731719], [7.146308, 4.787176, 9.986071], [1.779585, 6.38649, 9.166409], [3.570599, 7.987833, 8.359702], [7.149428, 5.560249, 7.602988], [1.779325, 7.19346, 6.764941], [1.77767, 4.745833, 5.895829], [7.149702, 6.319448, 5.325669]]}}, {"cell": "Σ5(210) tilt boundary with one W", "site": "in place of one Cu, 0.3 Å from site 2, 11 neighbours at 2.51–2.81 Å and the next at 3.08", "energy_from_the_grain_eV": -0.43, "dft_version": "0.2.0", "k_mesh": [5, 4, 2], "energy_eV": -587305.5217948181, "stress_GPa": [[1.1594, -0.0089, -0.0834], [-0.0089, 1.5116, -0.4968], [-0.0834, -0.4968, 0.2372]], "total_site_moment_bohr_magnetons": 0.0, "start_made_by": "relaxation in the learned potential PET-OMat", "start_angstrom": {"symbols": ["Cu", "Cu", "Cu", "Cu", "Cu", "Cu", "Cu", "Cu", "Cu", "Cu", "Cu", "Cu", "Cu", "Cu", "Cu", "Cu", "Cu", "Cu", "Cu", "Cu", "Cu", "Cu", "Cu", "Cu", "Cu", "Cu", "Cu", "Cu", "Cu", "Cu", "Cu", "Cu", "Cu", "Cu", "Cu", "Cu", "Cu", "Cu", "Cu", "Cu", "Cu", "Cu", "Cu", "Cu", "Cu", "Cu", "Cu", "Cu", "Cu", "Cu", "Cu", "Cu", "Cu", "Cu", "Cu", "Cu", "Cu", "Cu", "Cu", "Cu", "Cu", "Cu", "Cu", "Cu", "Cu", "Cu", "Cu", "Cu", "Cu", "Cu", "Cu", "Cu", "Cu", "Cu", "Cu", "Cu", "Cu", "Cu", "Cu", "Cu", "Cu", "Cu", "Cu", "Cu", "Cu", "Cu", "W", "Cu"], "cell": [[7.1536, 0.0, 0.0], [0.0, 7.997968, 0.0], [1.758593, 0.866447, 18.300013]], "positions": [[3.566061, 0.940747, 14.140001], [5.346319, 2.410309, 15.279674], [3.557388, 3.99619, 15.803701], [3.556316, 1.548491, 16.701376], [5.341539, 3.190789, 17.547543], [7.161415, -0.1062, 0.015413], [1.795437, 1.469451, 0.784488], [3.57306, 3.114639, 1.624474], [3.575845, 0.664767, 2.490138], [1.794471, 2.224478, 3.068713], [1.789662, 7.849834, 4.195283], [5.356486, 2.564944, 13.01463], [3.566868, 4.153018, 12.45843], [3.570123, 1.725348, 11.584181], [5.358363, 3.371606, 10.7373], [1.782232, 0.962983, 9.996169], [3.567619, 2.572057, 9.173736], [5.360298, 4.176297, 8.345992], [1.783881, 1.753871, 7.616255], [3.571151, 3.393046, 6.739593], [3.572617, 0.964911, 5.877919], [1.785822, 2.502844, 5.323797], [5.35068, 4.936677, 14.144393], [7.133914, 6.407987, 15.289313], [5.34585, 7.994184, 15.799518], [5.342475, 5.551457, 16.709727], [7.13258, 7.190947, 17.560889], [1.796181, 3.903595, 0.02988], [3.576872, 5.480633, 0.804411], [5.371462, 7.113017, 1.661089], [5.370454, 4.677133, 2.461091], [3.578853, 6.235886, 3.110508], [3.629243, 3.873793, 4.163035], [7.146509, 6.560447, 13.024383], [5.355634, 8.14865, 12.461821], [5.357965, 5.719753, 11.589051], [7.151189, 7.363814, 10.750607], [3.566985, 4.957195, 9.978882], [5.35951, 6.557864, 9.19191], [7.162674, 8.172362, 8.375903], [3.564973, 5.752925, 7.583107], [5.362912, 7.43069, 6.841439], [5.36227, 4.915183, 5.825783], [3.696915, 6.614641, 5.346298], [7.136884, 0.940337, 14.140117], [1.769218, 2.409711, 15.27771], [7.135419, 3.995706, 15.799381], [7.133947, 1.546047, 16.700061], [1.769281, 3.191024, 17.546827], [3.585025, -0.106121, 0.01556], [5.372754, 1.470064, 0.778371], [7.169705, 3.113926, 1.624472], [7.164948, 0.665019, 2.490913], [5.370617, 2.278977, 3.042399], [5.366924, 8.035272, 4.17412], [1.780183, 2.565307, 13.011135], [7.145035, 4.153289, 12.45901], [7.14454, 1.725414, 11.584187], [1.781236, 3.37584, 10.725664], [5.358967, 0.954643, 9.995207], [7.151638, 2.572219, 9.173146], [1.784339, 4.186703, 8.288068], [5.36078, 1.769611, 7.630293], [7.153195, 3.392952, 6.739425], [7.153155, 0.963723, 5.877933], [5.363383, 2.483501, 5.32841], [1.775317, 4.937604, 14.139199], [3.55782, 6.409228, 15.286166], [1.769825, 7.994764, 15.796469], [1.77094, 5.551801, 16.708088], [3.555216, 7.191619, 17.557135], [5.373406, 3.898931, 0.004927], [7.168063, 5.480192, 0.80392], [1.79461, 7.102069, 1.647715], [1.792975, 4.656463, 2.588994], [7.162775, 6.236144, 3.110049], [7.103693, 3.874559, 4.16372], [3.566828, 6.559308, 13.021856], [1.779331, 8.153636, 12.467579], [1.779781, 5.720876, 11.582011], [3.565442, 7.364001, 10.749518], [7.150786, 4.957181, 9.97805], [1.782997, 6.562631, 9.177924], [3.559146, 8.172592, 8.374702], [7.157242, 5.752608, 7.583357], [1.785659, 7.397845, 6.749479], [1.788955, 5.02171, 5.640676], [7.03116, 6.611498, 5.345877]]}, "relaxed_by_dft_angstrom": {"symbols": ["Cu", "Cu", "Cu", "Cu", "Cu", "Cu", "Cu", "Cu", "Cu", "Cu", "Cu", "Cu", "Cu", "Cu", "Cu", "Cu", "Cu", "Cu", "Cu", "Cu", "Cu", "Cu", "Cu", "Cu", "Cu", "Cu", "Cu", "Cu", "Cu", "Cu", "Cu", "Cu", "Cu", "Cu", "Cu", "Cu", "Cu", "Cu", "Cu", "Cu", "Cu", "Cu", "Cu", "Cu", "Cu", "Cu", "Cu", "Cu", "Cu", "Cu", "Cu", "Cu", "Cu", "Cu", "Cu", "Cu", "Cu", "Cu", "Cu", "Cu", "Cu", "Cu", "Cu", "Cu", "Cu", "Cu", "Cu", "Cu", "Cu", "Cu", "Cu", "Cu", "Cu", "Cu", "Cu", "Cu", "Cu", "Cu", "Cu", "Cu", "Cu", "Cu", "Cu", "Cu", "Cu", "Cu", "W", "Cu"], "cell": [[7.1536, 0.0, 0.0], [0.0, 7.997968, 0.0], [1.758593, 0.866447, 18.300013]], "positions": [[3.567245, 0.935105, 14.13942], [5.348258, 2.411231, 15.277288], [3.557556, 3.998827, 15.80981], [3.55724, 1.552427, 16.700488], [5.341084, 3.193159, 17.545787], [7.162008, -0.105762, 0.01832], [1.795673, 1.472728, 0.783408], [3.577282, 3.112292, 1.621188], [3.576419, 0.661939, 2.475401], [1.79338, 2.226858, 3.067232], [1.788497, 7.874046, 4.200121], [5.356151, 2.561222, 13.013738], [3.565674, 4.147673, 12.447074], [3.569843, 1.723554, 11.580594], [5.358103, 3.366389, 10.733065], [1.781588, 0.966265, 10.00071], [3.567895, 2.574665, 9.167895], [5.359894, 4.17987, 8.334064], [1.783512, 1.759152, 7.620843], [3.564095, 3.395235, 6.737644], [3.586311, 0.975185, 5.904905], [1.783455, 2.484496, 5.322646], [5.353, 4.934154, 14.139028], [7.13544, 6.415142, 15.287402], [5.346013, 7.996679, 15.81506], [5.342501, 5.556215, 16.705664], [7.133835, 7.192269, 17.563901], [1.79703, 3.907113, 0.02359], [3.579597, 5.483292, 0.810888], [5.370456, 7.105685, 1.672727], [5.370432, 4.678001, 2.461596], [3.559997, 6.225574, 3.128214], [3.624967, 3.846843, 4.144661], [7.144759, 6.551795, 13.024052], [5.355617, 8.146276, 12.451996], [5.359183, 5.7133, 11.589334], [7.152424, 7.360925, 10.751767], [3.568152, 4.955058, 9.978217], [5.359766, 6.557008, 9.197592], [7.164846, 8.169576, 8.378328], [3.560029, 5.755044, 7.584433], [5.362074, 7.422409, 6.851785], [5.360665, 4.921009, 5.827058], [3.699086, 6.636263, 5.352869], [7.136558, 0.933581, 14.139529], [1.768133, 2.410749, 15.277369], [7.135721, 4.000266, 15.814545], [7.134044, 1.54813, 16.699904], [1.771037, 3.193404, 17.546242], [3.584883, -0.105953, 0.016216], [5.372666, 1.471147, 0.77476], [7.165441, 3.112957, 1.620008], [7.164285, 0.662957, 2.475748], [5.370912, 2.27444, 3.041529], [5.366781, 8.035842, 4.168614], [1.781449, 2.557207, 13.013089], [7.147616, 4.146787, 12.448602], [7.145636, 1.723513, 11.583196], [1.782585, 3.374742, 10.729322], [5.359768, 0.954128, 9.994803], [7.151399, 2.575255, 9.169692], [1.784746, 4.1915, 8.293059], [5.360879, 1.768286, 7.632875], [7.158786, 3.397569, 6.740117], [7.138152, 0.972728, 5.903507], [5.364096, 2.497044, 5.328534], [1.773835, 4.935609, 14.137173], [3.557994, 6.414936, 15.284576], [1.770968, 7.998383, 15.816185], [1.771605, 5.555152, 16.705428], [3.555003, 7.19098, 17.56291], [5.372802, 3.904446, 0.003977], [7.165598, 5.482476, 0.810108], [1.794973, 7.102705, 1.654091], [1.791984, 4.649838, 2.555334], [7.180436, 6.227729, 3.126326], [7.104497, 3.851747, 4.145735], [3.569617, 6.549879, 13.021981], [1.780303, 8.147045, 12.464055], [1.779197, 5.722688, 11.580893], [3.564606, 7.360411, 10.750891], [7.149937, 4.953873, 9.976276], [1.783323, 6.563551, 9.178692], [3.556144, 8.170345, 8.378747], [7.162415, 5.754813, 7.584026], [1.785368, 7.408806, 6.746719], [1.788281, 5.024024, 5.612112], [7.026728, 6.631777, 5.352362]]}}, {"cell": "clean Σ9(221) tilt boundary", "dft_version": "0.2.0", "k_mesh": [4, 4, 2], "energy_eV": -636592.3994712739, "stress_GPa": [[0.9708, -0.0, -0.0], [-0.0, -0.3315, -0.0619], [-0.0, -0.0619, -0.0917]], "total_site_moment_bohr_magnetons": 0.0, "start_made_by": "relaxation in the learned potential PET-OMat", "start_angstrom": {"symbols": ["Cu", "Cu", "Cu", "Cu", "Cu", "Cu", "Cu", "Cu", "Cu", "Cu", "Cu", "Cu", "Cu", "Cu", "Cu", "Cu", "Cu", "Cu", "Cu", "Cu", "Cu", "Cu", "Cu", "Cu", "Cu", "Cu", "Cu", "Cu", "Cu", "Cu", "Cu", "Cu", "Cu", "Cu", "Cu", "Cu", "Cu", "Cu", "Cu", "Cu", "Cu", "Cu", "Cu", "Cu", "Cu", "Cu", "Cu", "Cu", "Cu", "Cu", "Cu", "Cu", "Cu", "Cu", "Cu", "Cu", "Cu", "Cu", "Cu", "Cu", "Cu", "Cu", "Cu", "Cu", "Cu", "Cu", "Cu", "Cu", "Cu", "Cu", "Cu", "Cu", "Cu", "Cu", "Cu", "Cu", "Cu", "Cu", "Cu", "Cu", "Cu", "Cu", "Cu", "Cu", "Cu", "Cu", "Cu", "Cu", "Cu", "Cu", "Cu", "Cu", "Cu", "Cu", "Cu", "Cu"], "cell": [[7.587539, -0.0, -0.0], [-0.0, 7.587539, -0.0], [-0.0, 2.402721, 19.598203]], "positions": [[5.68812, 9.375625, 15.15162], [6.95271, 3.921961, 15.783178], [5.68812, 6.052104, 16.300645], [6.95271, 8.132839, 16.919518], [5.68812, 2.650113, 17.546011], [6.95271, 4.77967, 18.116128], [5.68812, 6.873918, 18.711357], [6.95271, 8.972831, 19.317715], [0.629761, 1.107482, 0.306869], [1.894351, 3.206395, 0.913228], [0.629761, 5.300643, 1.508456], [1.894351, 7.430201, 2.078573], [0.629761, 1.947474, 2.705067], [1.894351, 4.02821, 3.323939], [0.629761, 6.158352, 3.841406], [1.894351, 0.704688, 4.472964], [6.95271, 7.332763, 14.467547], [6.95271, 3.095107, 13.490438], [5.68812, 5.159107, 13.942937], [0.629761, 6.926762, 12.363475], [6.95271, 8.973816, 11.868933], [0.629761, 3.618457, 11.425226], [6.95271, 5.651525, 10.679329], [0.629761, 7.741264, 10.023437], [6.95271, 2.33905, 9.601147], [0.629761, 4.428788, 8.945255], [6.95271, 6.461857, 8.199358], [0.629761, 1.106497, 7.755652], [6.95271, 3.153552, 7.26111], [1.894351, 4.921206, 5.681647], [0.629761, 6.985206, 6.134146], [0.629761, 2.74755, 5.157038], [0.629761, 9.375625, 15.15162], [1.894351, 3.921961, 15.783178], [0.629761, 6.052104, 16.300645], [1.894351, 8.132839, 16.919518], [0.629761, 2.650113, 17.546011], [1.894351, 4.77967, 18.116128], [0.629761, 6.873918, 18.711357], [1.894351, 8.972831, 19.317715], [3.15894, 1.107482, 0.306869], [4.42353, 3.206395, 0.913228], [3.15894, 5.300643, 1.508456], [4.42353, 7.430201, 2.078573], [3.15894, 1.947474, 2.705067], [4.42353, 4.02821, 3.323939], [3.15894, 6.158352, 3.841406], [4.42353, 0.704688, 4.472964], [1.894351, 7.332763, 14.467547], [1.894351, 3.095107, 13.490438], [0.629761, 5.159107, 13.942937], [3.15894, 6.926762, 12.363475], [1.894351, 8.973816, 11.868933], [3.15894, 3.618457, 11.425226], [1.894351, 5.651525, 10.679329], [3.15894, 7.741264, 10.023437], [1.894351, 2.33905, 9.601147], [3.15894, 4.428788, 8.945255], [1.894351, 6.461857, 8.199358], [3.15894, 1.106497, 7.755652], [1.894351, 3.153552, 7.26111], [4.42353, 4.921206, 5.681647], [3.15894, 6.985206, 6.134146], [3.15894, 2.74755, 5.157038], [3.15894, 9.375625, 15.15162], [4.42353, 3.921961, 15.783178], [3.15894, 6.052104, 16.300645], [4.42353, 8.132839, 16.919518], [3.15894, 2.650113, 17.546011], [4.42353, 4.77967, 18.116128], [3.15894, 6.873918, 18.711357], [4.42353, 8.972831, 19.317715], [5.68812, 1.107482, 0.306869], [6.95271, 3.206395, 0.913228], [5.68812, 5.300643, 1.508456], [6.95271, 7.430201, 2.078573], [5.68812, 1.947474, 2.705067], [6.95271, 4.02821, 3.323939], [5.68812, 6.158352, 3.841406], [6.95271, 0.704688, 4.472964], [4.42353, 7.332763, 14.467547], [4.42353, 3.095107, 13.490438], [3.15894, 5.159107, 13.942937], [5.68812, 6.926762, 12.363475], [4.42353, 8.973816, 11.868933], [5.68812, 3.618457, 11.425226], [4.42353, 5.651525, 10.679329], [5.68812, 7.741264, 10.023437], [4.42353, 2.33905, 9.601147], [5.68812, 4.428788, 8.945255], [4.42353, 6.461857, 8.199358], [5.68812, 1.106497, 7.755652], [4.42353, 3.153552, 7.26111], [6.95271, 4.921206, 5.681647], [5.68812, 6.985206, 6.134146], [5.68812, 2.74755, 5.157038]]}, "relaxed_by_dft_angstrom": {"symbols": ["Cu", "Cu", "Cu", "Cu", "Cu", "Cu", "Cu", "Cu", "Cu", "Cu", "Cu", "Cu", "Cu", "Cu", "Cu", "Cu", "Cu", "Cu", "Cu", "Cu", "Cu", "Cu", "Cu", "Cu", "Cu", "Cu", "Cu", "Cu", "Cu", "Cu", "Cu", "Cu", "Cu", "Cu", "Cu", "Cu", "Cu", "Cu", "Cu", "Cu", "Cu", "Cu", "Cu", "Cu", "Cu", "Cu", "Cu", "Cu", "Cu", "Cu", "Cu", "Cu", "Cu", "Cu", "Cu", "Cu", "Cu", "Cu", "Cu", "Cu", "Cu", "Cu", "Cu", "Cu", "Cu", "Cu", "Cu", "Cu", "Cu", "Cu", "Cu", "Cu", "Cu", "Cu", "Cu", "Cu", "Cu", "Cu", "Cu", "Cu", "Cu", "Cu", "Cu", "Cu", "Cu", "Cu", "Cu", "Cu", "Cu", "Cu", "Cu", "Cu", "Cu", "Cu", "Cu", "Cu"], "cell": [[7.587539, 0.0, 0.0], [0.0, 7.587539, 0.0], [0.0, 2.402721, 19.598203]], "positions": [[5.68812, 9.375625, 15.15162], [6.95271, 3.921961, 15.783178], [5.68812, 6.052104, 16.300645], [6.95271, 8.132839, 16.919518], [5.68812, 2.650113, 17.546011], [6.95271, 4.77967, 18.116128], [5.68812, 6.873918, 18.711357], [6.95271, 8.972831, 19.317715], [0.629761, 1.107482, 0.306869], [1.894351, 3.206395, 0.913228], [0.629761, 5.300643, 1.508456], [1.894351, 7.430201, 2.078573], [0.629761, 1.947474, 2.705067], [1.894351, 4.02821, 3.323939], [0.629761, 6.158352, 3.841406], [1.894351, 0.704688, 4.472964], [6.95271, 7.332763, 14.467547], [6.95271, 3.095107, 13.490438], [5.68812, 5.159107, 13.942937], [0.629761, 6.926762, 12.363475], [6.95271, 8.973816, 11.868933], [0.629761, 3.618457, 11.425226], [6.95271, 5.651525, 10.679329], [0.629761, 7.741264, 10.023437], [6.95271, 2.33905, 9.601147], [0.629761, 4.428788, 8.945255], [6.95271, 6.461857, 8.199358], [0.629761, 1.106497, 7.755652], [6.95271, 3.153552, 7.26111], [1.894351, 4.921206, 5.681647], [0.629761, 6.985206, 6.134146], [0.629761, 2.74755, 5.157038], [0.629761, 9.375625, 15.15162], [1.894351, 3.921961, 15.783178], [0.629761, 6.052104, 16.300645], [1.894351, 8.132839, 16.919518], [0.629761, 2.650113, 17.546011], [1.894351, 4.77967, 18.116128], [0.629761, 6.873918, 18.711357], [1.894351, 8.972831, 19.317715], [3.15894, 1.107482, 0.306869], [4.42353, 3.206395, 0.913228], [3.15894, 5.300643, 1.508456], [4.42353, 7.430201, 2.078573], [3.15894, 1.947474, 2.705067], [4.42353, 4.02821, 3.323939], [3.15894, 6.158352, 3.841406], [4.42353, 0.704688, 4.472964], [1.894351, 7.332763, 14.467547], [1.894351, 3.095107, 13.490438], [0.629761, 5.159107, 13.942937], [3.15894, 6.926762, 12.363475], [1.894351, 8.973816, 11.868933], [3.15894, 3.618457, 11.425226], [1.894351, 5.651525, 10.679329], [3.15894, 7.741264, 10.023437], [1.894351, 2.33905, 9.601147], [3.15894, 4.428788, 8.945255], [1.894351, 6.461857, 8.199358], [3.15894, 1.106497, 7.755652], [1.894351, 3.153552, 7.26111], [4.42353, 4.921206, 5.681647], [3.15894, 6.985206, 6.134146], [3.15894, 2.74755, 5.157038], [3.15894, 9.375625, 15.15162], [4.42353, 3.921961, 15.783178], [3.15894, 6.052104, 16.300645], [4.42353, 8.132839, 16.919518], [3.15894, 2.650113, 17.546011], [4.42353, 4.77967, 18.116128], [3.15894, 6.873918, 18.711357], [4.42353, 8.972831, 19.317715], [5.68812, 1.107482, 0.306869], [6.95271, 3.206395, 0.913228], [5.68812, 5.300643, 1.508456], [6.95271, 7.430201, 2.078573], [5.68812, 1.947474, 2.705067], [6.95271, 4.02821, 3.323939], [5.68812, 6.158352, 3.841406], [6.95271, 0.704688, 4.472964], [4.42353, 7.332763, 14.467547], [4.42353, 3.095107, 13.490438], [3.15894, 5.159107, 13.942937], [5.68812, 6.926762, 12.363475], [4.42353, 8.973816, 11.868933], [5.68812, 3.618457, 11.425226], [4.42353, 5.651525, 10.679329], [5.68812, 7.741264, 10.023437], [4.42353, 2.33905, 9.601147], [5.68812, 4.428788, 8.945255], [4.42353, 6.461857, 8.199358], [5.68812, 1.106497, 7.755652], [4.42353, 3.153552, 7.26111], [6.95271, 4.921206, 5.681647], [5.68812, 6.985206, 6.134146], [5.68812, 2.74755, 5.157038]]}}, {"cell": "Σ9(221) tilt boundary with one W", "site": "in place of one Cu, 0.1 Å from site 11, with like sites only 2.51 Å apart, 12 neighbours at 2.55–2.61 Å and the next at 3.48", "energy_from_the_grain_eV": -0.077, "dft_version": "0.2.0", "k_mesh": [4, 4, 2], "energy_eV": -640356.3333295197, "stress_GPa": [[0.1283, -0.0, -0.0], [-0.0, -1.0069, -0.1855], [-0.0, -0.1855, -0.8347]], "total_site_moment_bohr_magnetons": 0.0, "start_made_by": "relaxation in the learned potential PET-OMat", "start_angstrom": {"symbols": ["Cu", "Cu", "Cu", "Cu", "Cu", "Cu", "Cu", "Cu", "Cu", "Cu", "Cu", "Cu", "Cu", "Cu", "Cu", "Cu", "Cu", "Cu", "Cu", "Cu", "Cu", "Cu", "Cu", "Cu", "Cu", "Cu", "Cu", "Cu", "Cu", "Cu", "Cu", "Cu", "Cu", "Cu", "W", "Cu", "Cu", "Cu", "Cu", "Cu", "Cu", "Cu", "Cu", "Cu", "Cu", "Cu", "Cu", "Cu", "Cu", "Cu", "Cu", "Cu", "Cu", "Cu", "Cu", "Cu", "Cu", "Cu", "Cu", "Cu", "Cu", "Cu", "Cu", "Cu", "Cu", "Cu", "Cu", "Cu", "Cu", "Cu", "Cu", "Cu", "Cu", "Cu", "Cu", "Cu", "Cu", "Cu", "Cu", "Cu", "Cu", "Cu", "Cu", "Cu", "Cu", "Cu", "Cu", "Cu", "Cu", "Cu", "Cu", "Cu", "Cu", "Cu", "Cu", "Cu"], "cell": [[7.587539, 0.0, 0.0], [0.0, 7.587539, 0.0], [0.0, 2.402721, 19.598203]], "positions": [[5.675511, 9.376318, 15.167083], [6.941344, 3.903137, 15.776188], [5.672901, 6.067467, 16.300342], [6.934934, 8.170313, 16.940601], [5.679914, 2.672474, 17.569922], [6.945637, 4.786689, 18.133695], [5.686355, 6.889811, 18.731262], [6.95331, 8.993917, 19.340675], [0.630705, 1.122957, 0.332335], [1.895897, 3.219583, 0.9326], [0.630705, 5.314604, 1.530149], [1.895889, 7.440848, 2.098259], [0.630705, 1.957943, 2.722945], [1.895457, 4.039015, 3.337271], [0.630705, 6.167647, 3.858781], [1.895576, 0.71268, 4.487211], [6.942579, 7.367651, 14.420863], [6.948655, 3.058693, 13.488696], [5.688811, 5.152206, 13.935397], [0.630705, 6.929832, 12.336627], [6.946647, 8.963927, 11.851902], [0.630705, 3.610881, 11.427282], [6.955688, 5.640518, 10.671795], [0.630705, 7.737891, 10.01086], [6.953526, 2.338673, 9.597224], [0.630705, 4.423843, 8.937249], [6.952906, 6.454944, 8.197727], [0.630705, 1.107327, 7.755374], [6.953475, 3.148889, 7.259507], [1.895093, 4.92722, 5.695209], [0.630705, 6.989047, 6.142482], [0.630705, 2.755367, 5.16145], [0.630705, 9.374184, 15.168234], [1.907605, 3.903137, 15.776188], [0.630705, 6.070846, 16.258706], [1.914015, 8.170313, 16.940601], [0.630705, 2.666912, 17.567716], [1.903311, 4.786689, 18.133695], [0.630705, 6.89363, 18.731993], [1.895639, 8.993917, 19.340675], [3.163807, 1.117816, 0.332704], [4.424474, 3.217193, 0.928984], [3.159502, 5.312158, 1.522171], [4.424474, 7.436363, 2.103185], [3.160047, 1.95822, 2.720759], [4.424474, 4.039066, 3.337454], [3.159154, 6.16316, 3.855459], [4.424474, 0.713591, 4.486073], [1.90637, 7.367651, 14.420863], [1.900294, 3.058693, 13.488696], [0.630705, 5.133606, 13.871376], [3.16961, 6.908396, 12.340066], [1.902302, 8.963927, 11.851902], [3.160501, 3.618034, 11.432608], [1.893261, 5.640518, 10.671795], [3.160619, 7.735622, 10.01588], [1.895423, 2.338673, 9.597224], [3.158619, 4.420612, 8.940111], [1.896042, 6.454944, 8.197727], [3.160141, 1.10577, 7.758748], [1.895474, 3.148889, 7.259507], [4.424474, 4.925522, 5.699673], [3.160765, 6.989558, 6.139684], [3.160258, 2.755609, 5.163105], [3.173437, 9.376318, 15.167083], [4.424474, 3.928307, 15.791977], [3.176048, 6.067467, 16.300342], [4.424474, 8.148558, 16.938586], [3.169035, 2.672474, 17.569922], [4.424474, 4.799247, 18.137365], [3.162594, 6.889811, 18.731262], [4.424474, 8.986098, 19.33603], [5.685142, 1.117816, 0.332704], [6.953052, 3.219583, 0.9326], [5.689447, 5.312158, 1.522171], [6.953059, 7.440848, 2.098259], [5.688902, 1.95822, 2.720759], [6.953492, 4.039015, 3.337271], [5.689795, 6.16316, 3.855459], [6.953372, 0.71268, 4.487211], [4.424474, 7.333349, 14.4472], [4.424474, 3.087712, 13.499182], [3.160138, 5.152206, 13.935397], [5.679339, 6.908396, 12.340066], [4.424474, 8.963963, 11.880704], [5.688448, 3.618034, 11.432608], [4.424474, 5.638512, 10.661884], [5.68833, 7.735622, 10.01588], [4.424474, 2.334863, 9.613837], [5.69033, 4.420612, 8.940111], [4.424474, 6.454745, 8.19814], [5.688808, 1.10577, 7.758748], [4.424474, 3.145615, 7.265552], [6.953856, 4.92722, 5.695209], [5.688183, 6.989558, 6.139684], [5.688691, 2.755609, 5.163105]]}, "relaxed_by_dft_angstrom": {"symbols": ["Cu", "Cu", "Cu", "Cu", "Cu", "Cu", "Cu", "Cu", "Cu", "Cu", "Cu", "Cu", "Cu", "Cu", "Cu", "Cu", "Cu", "Cu", "Cu", "Cu", "Cu", "Cu", "Cu", "Cu", "Cu", "Cu", "Cu", "Cu", "Cu", "Cu", "Cu", "Cu", "Cu", "Cu", "W", "Cu", "Cu", "Cu", "Cu", "Cu", "Cu", "Cu", "Cu", "Cu", "Cu", "Cu", "Cu", "Cu", "Cu", "Cu", "Cu", "Cu", "Cu", "Cu", "Cu", "Cu", "Cu", "Cu", "Cu", "Cu", "Cu", "Cu", "Cu", "Cu", "Cu", "Cu", "Cu", "Cu", "Cu", "Cu", "Cu", "Cu", "Cu", "Cu", "Cu", "Cu", "Cu", "Cu", "Cu", "Cu", "Cu", "Cu", "Cu", "Cu", "Cu", "Cu", "Cu", "Cu", "Cu", "Cu", "Cu", "Cu", "Cu", "Cu", "Cu", "Cu"], "cell": [[7.587539, 0.0, 0.0], [0.0, 7.587539, 0.0], [0.0, 2.402721, 19.598203]], "positions": [[5.676559, 9.376933, 15.164132], [6.938172, 3.898846, 15.774533], [5.669548, 6.069649, 16.309576], [6.93314, 8.177234, 16.939579], [5.679856, 2.674133, 17.57067], [6.944177, 4.781958, 18.137952], [5.690475, 6.891327, 18.726904], [6.955821, 8.995655, 19.339843], [0.630705, 1.12468, 0.332131], [1.896097, 3.219245, 0.929239], [0.630705, 5.311523, 1.530783], [1.895476, 7.436504, 2.096159], [0.630705, 1.952367, 2.723266], [1.893083, 4.039577, 3.330037], [0.630705, 6.171261, 3.861809], [1.897881, 0.707003, 4.485284], [6.942025, 7.376472, 14.412681], [6.94884, 3.068636, 13.487157], [5.692214, 5.159768, 13.960987], [0.630705, 6.926266, 12.327648], [6.947241, 8.966672, 11.854454], [0.630705, 3.613485, 11.419519], [6.953689, 5.639154, 10.660442], [0.630705, 7.74252, 10.014128], [6.954464, 2.341429, 9.596101], [0.630705, 4.423433, 8.928806], [6.951362, 6.459809, 8.206434], [0.630705, 1.102441, 7.764211], [6.953348, 3.140781, 7.254176], [1.894675, 4.923053, 5.685848], [0.630705, 6.985822, 6.147491], [0.630705, 2.75753, 5.151245], [0.630705, 9.378698, 15.172077], [1.910776, 3.898846, 15.774533], [0.630705, 6.071983, 16.255395], [1.915808, 8.177234, 16.939579], [0.630705, 2.670175, 17.563489], [1.904772, 4.781958, 18.137952], [0.630705, 6.895888, 18.733881], [1.893127, 8.995655, 19.339843], [3.165301, 1.112253, 0.333226], [4.424474, 3.212918, 0.928835], [3.161895, 5.311131, 1.516297], [4.424474, 7.434508, 2.109865], [3.157134, 1.955298, 2.7167], [4.424474, 4.039767, 3.332508], [3.158168, 6.160796, 3.856975], [4.424474, 0.713067, 4.482778], [1.906924, 7.376472, 14.412681], [1.900109, 3.068636, 13.487157], [0.630705, 5.135069, 13.862209], [3.171803, 6.898773, 12.342521], [1.901707, 8.966672, 11.854454], [3.161269, 3.618357, 11.426099], [1.89526, 5.639154, 10.660442], [3.15952, 7.741133, 10.02971], [1.894485, 2.341429, 9.596101], [3.160761, 4.416711, 8.933577], [1.897587, 6.459809, 8.206434], [3.160926, 1.100084, 7.77392], [1.895601, 3.140781, 7.254176], [4.424474, 4.921052, 5.694928], [3.164455, 6.986453, 6.144832], [3.159871, 2.761546, 5.149172], [3.17239, 9.376933, 15.164132], [4.424474, 3.924258, 15.798463], [3.1794, 6.069649, 16.309576], [4.424474, 8.154053, 16.939061], [3.169093, 2.674133, 17.57067], [4.424474, 4.805212, 18.142486], [3.158474, 6.891327, 18.726904], [4.424474, 8.986475, 19.335905], [5.683647, 1.112253, 0.333226], [6.952852, 3.219245, 0.929239], [5.687054, 5.311131, 1.516297], [6.953472, 7.436504, 2.096159], [5.691814, 1.955298, 2.7167], [6.955866, 4.039577, 3.330037], [5.690781, 6.160796, 3.856975], [6.951068, 0.707003, 4.485284], [4.424474, 7.327169, 14.458002], [4.424474, 3.102905, 13.500156], [3.156735, 5.159768, 13.960987], [5.677146, 6.898773, 12.342521], [4.424474, 8.963703, 11.893134], [5.687679, 3.618357, 11.426099], [4.424474, 5.637834, 10.655559], [5.689429, 7.741133, 10.02971], [4.424474, 2.334321, 9.621338], [5.688187, 4.416711, 8.933577], [4.424474, 6.463287, 8.218002], [5.688023, 1.100084, 7.77392], [4.424474, 3.132662, 7.259294], [6.954274, 4.923053, 5.685848], [5.684494, 6.986453, 6.144832], [5.689078, 2.761546, 5.149172]]}}, {"cell": "Σ9(221) tilt boundary with one W", "site": "in place of one Cu, 0.1 Å from site 5, with like sites only 2.53 Å apart, 12 neighbours at 2.53–2.90 Å and the next at 3.35", "energy_from_the_grain_eV": -0.041, "dft_version": "0.2.0", "k_mesh": [4, 4, 2], "energy_eV": -640356.2943698071, "stress_GPa": [[0.2768, -0.0, -0.0], [-0.0, -0.7988, -0.2475], [-0.0, -0.2475, -0.9539]], "total_site_moment_bohr_magnetons": 0.0, "start_made_by": "relaxation in the learned potential PET-OMat", "start_angstrom": {"symbols": ["Cu", "Cu", "Cu", "Cu", "Cu", "Cu", "Cu", "Cu", "Cu", "Cu", "Cu", "Cu", "Cu", "Cu", "Cu", "Cu", "Cu", "Cu", "Cu", "Cu", "Cu", "Cu", "Cu", "Cu", "Cu", "Cu", "Cu", "Cu", "Cu", "Cu", "Cu", "Cu", "Cu", "Cu", "Cu", "Cu", "Cu", "Cu", "Cu", "Cu", "Cu", "Cu", "Cu", "Cu", "Cu", "Cu", "Cu", "Cu", "Cu", "Cu", "Cu", "Cu", "Cu", "Cu", "Cu", "Cu", "Cu", "Cu", "Cu", "Cu", "Cu", "Cu", "Cu", "Cu", "Cu", "Cu", "Cu", "Cu", "Cu", "Cu", "Cu", "Cu", "Cu", "Cu", "Cu", "Cu", "Cu", "Cu", "Cu", "Cu", "Cu", "Cu", "Cu", "Cu", "Cu", "Cu", "Cu", "Cu", "Cu", "Cu", "Cu", "Cu", "Cu", "Cu", "Cu", "W"], "cell": [[7.587539, 0.0, 0.0], [0.0, 7.587539, 0.0], [0.0, 2.402721, 19.598203]], "positions": [[5.689064, 9.364572, 15.152848], [6.953819, 3.917475, 15.777252], [5.689064, 6.032887, 16.303992], [6.954469, 8.116607, 16.922739], [5.689064, 2.633335, 17.53213], [6.954368, 4.759011, 18.111061], [5.689064, 6.850752, 18.704414], [6.955484, 8.949204, 19.304085], [0.630692, 1.084389, 0.300751], [1.895295, 3.180836, 0.911123], [0.632948, 5.268716, 1.498526], [1.895295, 7.403025, 2.065703], [0.631322, 1.920948, 2.695108], [1.895295, 3.985373, 3.327649], [0.641925, 6.121036, 3.82369], [1.895295, 0.681036, 4.450748], [6.952721, 7.31775, 14.500486], [6.953577, 3.091039, 13.503249], [5.689064, 5.162516, 13.919959], [0.62738, 7.001776, 12.401749], [6.950815, 9.013782, 11.849393], [0.631698, 3.660962, 11.454821], [6.954854, 5.713746, 10.735934], [0.629447, 7.779322, 10.017206], [6.955992, 2.381542, 9.617884], [0.643708, 4.499316, 9.029987], [6.953358, 6.502367, 8.203963], [0.629761, 1.155618, 7.73477], [6.975955, 3.255854, 7.337654], [1.895295, 4.92538, 5.665151], [0.640794, 6.99738, 6.135858], [0.642605, 2.709669, 5.210134], [0.631266, 9.365416, 15.155496], [1.895295, 3.917448, 15.777354], [0.630911, 6.03309, 16.303144], [1.895295, 8.116849, 16.924312], [0.63087, 2.637292, 17.538928], [1.895295, 4.759667, 18.113864], [0.631946, 6.85088, 18.708251], [1.895295, 8.953055, 19.307291], [3.159898, 1.084389, 0.300751], [4.423335, 3.178641, 0.899746], [3.157642, 5.268716, 1.498526], [4.423236, 7.388517, 2.053678], [3.159268, 1.920948, 2.695108], [4.427908, 3.990862, 3.326944], [3.148665, 6.121036, 3.82369], [4.40162, 0.638095, 4.431129], [1.895295, 7.317968, 14.498838], [1.895295, 3.09136, 13.503259], [0.630577, 5.163673, 13.918725], [3.163209, 7.001776, 12.401749], [1.895295, 9.015857, 11.849101], [3.158891, 3.660962, 11.454821], [1.895295, 5.720387, 10.755592], [3.161142, 7.779322, 10.017206], [1.895295, 2.378503, 9.604441], [3.146881, 4.499316, 9.029987], [1.895295, 6.506335, 8.209787], [3.160828, 1.155618, 7.73477], [1.895295, 3.239059, 7.314803], [4.42205, 4.936024, 5.66635], [3.149795, 6.99738, 6.135858], [3.147984, 2.709669, 5.210134], [3.159324, 9.365416, 15.155496], [4.424309, 3.917475, 15.777252], [3.159679, 6.03309, 16.303144], [4.423659, 8.116607, 16.922739], [3.159719, 2.637292, 17.538928], [4.423761, 4.759011, 18.111061], [3.158643, 6.85088, 18.708251], [4.422644, 8.949204, 19.304085], [5.689064, 1.079432, 0.28778], [6.954794, 3.178641, 0.899746], [5.689064, 5.268193, 1.489161], [6.954892, 7.388517, 2.053678], [5.689064, 1.90745, 2.679499], [6.950221, 3.990862, 3.326944], [5.689064, 6.12491, 3.823319], [6.976508, 0.638095, 4.431129], [4.425407, 7.31775, 14.500486], [4.424551, 3.091039, 13.503249], [3.160013, 5.163673, 13.918725], [5.689064, 6.994037, 12.397132], [4.427313, 9.013782, 11.849393], [5.689064, 3.66567, 11.455005], [4.423275, 5.713746, 10.735934], [5.689064, 7.779917, 10.006343], [4.422136, 2.381542, 9.617884], [5.689064, 4.496827, 9.019423], [4.424771, 6.502367, 8.203963], [5.689064, 1.187839, 7.709192], [4.402173, 3.255854, 7.337654], [6.956079, 4.936024, 5.66635], [5.689064, 7.016871, 6.130666], [5.689064, 2.671744, 5.221566]]}, "relaxed_by_dft_angstrom": {"symbols": ["Cu", "Cu", "Cu", "Cu", "Cu", "Cu", "Cu", "Cu", "Cu", "Cu", "Cu", "Cu", "Cu", "Cu", "Cu", "Cu", "Cu", "Cu", "Cu", "Cu", "Cu", "Cu", "Cu", "Cu", "Cu", "Cu", "Cu", "Cu", "Cu", "Cu", "Cu", "Cu", "Cu", "Cu", "Cu", "Cu", "Cu", "Cu", "Cu", "Cu", "Cu", "Cu", "Cu", "Cu", "Cu", "Cu", "Cu", "Cu", "Cu", "Cu", "Cu", "Cu", "Cu", "Cu", "Cu", "Cu", "Cu", "Cu", "Cu", "Cu", "Cu", "Cu", "Cu", "Cu", "Cu", "Cu", "Cu", "Cu", "Cu", "Cu", "Cu", "Cu", "Cu", "Cu", "Cu", "Cu", "Cu", "Cu", "Cu", "Cu", "Cu", "Cu", "Cu", "Cu", "Cu", "Cu", "Cu", "Cu", "Cu", "Cu", "Cu", "Cu", "Cu", "Cu", "Cu", "W"], "cell": [[7.587539, 0.0, 0.0], [0.0, 7.587539, 0.0], [0.0, 2.402721, 19.598203]], "positions": [[5.689064, 9.367538, 15.150917], [6.95294, 3.916715, 15.779163], [5.689064, 6.032672, 16.305979], [6.957196, 8.120665, 16.9205], [5.689064, 2.628848, 17.527343], [6.953056, 4.758598, 18.113724], [5.689064, 6.852793, 18.697817], [6.955925, 8.950071, 19.304515], [0.63334, 1.081599, 0.304206], [1.895295, 3.18219, 0.915087], [0.634795, 5.269789, 1.496596], [1.895295, 7.401672, 2.070892], [0.628193, 1.918633, 2.696784], [1.895295, 3.982037, 3.329363], [0.641079, 6.116903, 3.824267], [1.895295, 0.675086, 4.450396], [6.950963, 7.315439, 14.50844], [6.956258, 3.096976, 13.503088], [5.689064, 5.164377, 13.929744], [0.625838, 7.00336, 12.404873], [6.949208, 9.017809, 11.849767], [0.629666, 3.663977, 11.44451], [6.955874, 5.716206, 10.729819], [0.629233, 7.787186, 10.027306], [6.955822, 2.384866, 9.618888], [0.645131, 4.501465, 9.02427], [6.952769, 6.51099, 8.216448], [0.626017, 1.152374, 7.74728], [6.976838, 3.251557, 7.340392], [1.895295, 4.92747, 5.661691], [0.63757, 6.999655, 6.139059], [0.646536, 2.712294, 5.19736], [0.6339, 9.369166, 15.154638], [1.895295, 3.918004, 15.775185], [0.630718, 6.031996, 16.30909], [1.895295, 8.11837, 16.925694], [0.631262, 2.639113, 17.537837], [1.895295, 4.760038, 18.117631], [0.630519, 6.851224, 18.709115], [1.895295, 8.953636, 19.305856], [3.157249, 1.081599, 0.304206], [4.422134, 3.176906, 0.897862], [3.155795, 5.269789, 1.496596], [4.425597, 7.383484, 2.049698], [3.162396, 1.918633, 2.696784], [4.430132, 3.992421, 3.316065], [3.14951, 6.116903, 3.824267], [4.403283, 0.624488, 4.414392], [1.895295, 7.314399, 14.506857], [1.895295, 3.103528, 13.497098], [0.628589, 5.169468, 13.93056], [3.164752, 7.00336, 12.404873], [1.895295, 9.021208, 11.851391], [3.160923, 3.663977, 11.44451], [1.895295, 5.726703, 10.750473], [3.161357, 7.787186, 10.027306], [1.895295, 2.381752, 9.604161], [3.145459, 4.501465, 9.02427], [1.895295, 6.51748, 8.219784], [3.164573, 1.152374, 7.74728], [1.895295, 3.224951, 7.306903], [4.416395, 4.92872, 5.658093], [3.153019, 6.999655, 6.139059], [3.144054, 2.712294, 5.19736], [3.15669, 9.369166, 15.154638], [4.425189, 3.916715, 15.779163], [3.159872, 6.031996, 16.30909], [4.420933, 8.120665, 16.9205], [3.159327, 2.639113, 17.537837], [4.425073, 4.758598, 18.113724], [3.160071, 6.851224, 18.709115], [4.422203, 8.950071, 19.304515], [5.689064, 1.077345, 0.278489], [6.955995, 3.176906, 0.897862], [5.689064, 5.261673, 1.482888], [6.952531, 7.383484, 2.049698], [5.689064, 1.904393, 2.6596], [6.947997, 3.992421, 3.316065], [5.689064, 6.117473, 3.824878], [6.974846, 0.624488, 4.414392], [4.427165, 7.315439, 14.50844], [4.42187, 3.096976, 13.503088], [3.162, 5.169468, 13.93056], [5.689064, 6.992148, 12.398024], [4.42892, 9.017809, 11.849767], [5.689064, 3.666079, 11.449963], [4.422254, 5.716206, 10.729819], [5.689064, 7.784686, 10.014066], [4.422306, 2.384866, 9.618888], [5.689064, 4.497224, 9.020444], [4.425359, 6.51099, 8.216448], [5.689064, 1.180954, 7.726732], [4.40129, 3.251557, 7.340392], [6.961733, 4.92872, 5.658093], [5.689064, 7.013957, 6.131127], [5.689064, 2.65018, 5.225149]]}}, {"cell": "Σ9(221) tilt boundary with one W", "site": "in place of one Cu, 0.0 Å from site 11, with like sites only 2.51 Å apart, 12 neighbours at 2.55–2.61 Å and the next at 3.54", "energy_from_the_grain_eV": -0.01, "dft_version": "0.2.0", "k_mesh": [4, 4, 2], "energy_eV": -640356.2690311014, "stress_GPa": [[0.0355, -0.0, -0.0], [-0.0, -1.3554, -0.1231], [-0.0, -0.1231, -0.7638]], "total_site_moment_bohr_magnetons": 0.0, "start_made_by": "relaxation in the learned potential PET-OMat", "start_angstrom": {"symbols": ["Cu", "Cu", "Cu", "Cu", "Cu", "Cu", "Cu", "Cu", "Cu", "Cu", "Cu", "Cu", "Cu", "Cu", "Cu", "Cu", "Cu", "Cu", "Cu", "Cu", "Cu", "Cu", "Cu", "Cu", "Cu", "Cu", "Cu", "Cu", "Cu", "Cu", "Cu", "Cu", "Cu", "Cu", "Cu", "Cu", "Cu", "Cu", "Cu", "Cu", "Cu", "Cu", "Cu", "Cu", "Cu", "Cu", "Cu", "Cu", "Cu", "Cu", "Cu", "Cu", "Cu", "Cu", "Cu", "Cu", "Cu", "Cu", "Cu", "Cu", "Cu", "Cu", "Cu", "Cu", "Cu", "Cu", "Cu", "Cu", "Cu", "Cu", "Cu", "Cu", "Cu", "Cu", "Cu", "Cu", "W", "Cu", "Cu", "Cu", "Cu", "Cu", "Cu", "Cu", "Cu", "Cu", "Cu", "Cu", "Cu", "Cu", "Cu", "Cu", "Cu", "Cu", "Cu", "Cu"], "cell": [[7.587539, 0.0, 0.0], [0.0, 7.587539, 0.0], [0.0, 2.402721, 19.598203]], "positions": [[5.689064, 9.378564, 15.131954], [6.954526, 3.928187, 15.776221], [5.689064, 6.054799, 16.291314], [6.954856, 8.135454, 16.907715], [5.689064, 2.643787, 17.520303], [6.956411, 4.778249, 18.099999], [5.689064, 6.87234, 18.690501], [6.954661, 8.960268, 19.301807], [0.632628, 1.100708, 0.305088], [1.895295, 3.196793, 0.903866], [0.641404, 5.293928, 1.499695], [1.895295, 7.421553, 2.085048], [0.647029, 1.938538, 2.722131], [1.895295, 4.031707, 3.320103], [0.63968, 6.166738, 3.856549], [1.895295, 0.701329, 4.518355], [6.95504, 7.337408, 14.471461], [6.953415, 3.114176, 13.489253], [5.689064, 5.17157, 13.936835], [0.630446, 6.951166, 12.373525], [6.952982, 8.989928, 11.879949], [0.631219, 3.628976, 11.429038], [6.954158, 5.667385, 10.699106], [0.629825, 7.761325, 10.037363], [6.955279, 2.348866, 9.612183], [0.632873, 4.443708, 8.967082], [6.954115, 6.478684, 8.230815], [0.630399, 1.11487, 7.753343], [6.955392, 3.171444, 7.288295], [1.895295, 4.903267, 5.664332], [0.643826, 6.947324, 6.177163], [0.63047, 2.747963, 5.175586], [0.629138, 9.385258, 15.142558], [1.895295, 3.92844, 15.780061], [0.632919, 6.055105, 16.295421], [1.895295, 8.144631, 16.904443], [0.630589, 2.652435, 17.541236], [1.895295, 4.780316, 18.114344], [0.638665, 6.880196, 18.692173], [1.895295, 8.974612, 19.313215], [3.157962, 1.100708, 0.305088], [4.408376, 3.216144, 0.884232], [3.149185, 5.293928, 1.499695], [4.409967, 7.396447, 2.072085], [3.143561, 1.938538, 2.722131], [4.408129, 4.054258, 3.331517], [3.15091, 6.166738, 3.856549], [4.41085, 0.678739, 4.528524], [1.895295, 7.340344, 14.471987], [1.895295, 3.108911, 13.491099], [0.631866, 5.171113, 13.936425], [3.160143, 6.951166, 12.373525], [1.895295, 8.991549, 11.87279], [3.159371, 3.628976, 11.429038], [1.895295, 5.666622, 10.708486], [3.160765, 7.761325, 10.037363], [1.895295, 2.349136, 9.601746], [3.157717, 4.443708, 8.967082], [1.895295, 6.475007, 8.252222], [3.160191, 1.11487, 7.753343], [1.895295, 3.170383, 7.272459], [4.423937, 4.919268, 5.691244], [3.146763, 6.947324, 6.177163], [3.160119, 2.747963, 5.175586], [3.161452, 9.385258, 15.142558], [4.423602, 3.928187, 15.776221], [3.157671, 6.055105, 16.295421], [4.423272, 8.135454, 16.907715], [3.16, 2.652435, 17.541236], [4.421718, 4.778249, 18.099999], [3.151924, 6.880196, 18.692173], [4.423468, 8.960268, 19.301807], [5.689064, 1.091993, 0.272337], [6.969752, 3.216144, 0.884232], [5.689064, 5.290834, 1.500327], [6.968161, 7.396447, 2.072085], [5.689064, 1.936329, 2.70961], [6.969999, 4.054258, 3.331517], [5.689064, 6.161218, 3.855662], [6.967278, 0.678739, 4.528524], [4.423088, 7.337408, 14.471461], [4.424714, 3.114176, 13.489253], [3.158724, 5.171113, 13.936425], [5.689064, 6.948752, 12.373403], [4.425146, 8.989928, 11.879949], [5.689064, 3.630801, 11.427762], [4.42397, 5.667385, 10.699106], [5.689064, 7.758883, 10.038376], [4.422849, 2.348866, 9.612183], [5.689064, 4.444816, 8.964112], [4.424013, 6.478684, 8.230815], [5.689064, 1.11921, 7.764449], [4.422737, 3.171444, 7.288295], [6.954191, 4.919268, 5.691244], [5.689064, 6.965375, 6.171724], [5.689064, 2.746711, 5.188043]]}, "relaxed_by_dft_angstrom": {"symbols": ["Cu", "Cu", "Cu", "Cu", "Cu", "Cu", "Cu", "Cu", "Cu", "Cu", "Cu", "Cu", "Cu", "Cu", "Cu", "Cu", "Cu", "Cu", "Cu", "Cu", "Cu", "Cu", "Cu", "Cu", "Cu", "Cu", "Cu", "Cu", "Cu", "Cu", "Cu", "Cu", "Cu", "Cu", "Cu", "Cu", "Cu", "Cu", "Cu", "Cu", "Cu", "Cu", "Cu", "Cu", "Cu", "Cu", "Cu", "Cu", "Cu", "Cu", "Cu", "Cu", "Cu", "Cu", "Cu", "Cu", "Cu", "Cu", "Cu", "Cu", "Cu", "Cu", "Cu", "Cu", "Cu", "Cu", "Cu", "Cu", "Cu", "Cu", "Cu", "Cu", "Cu", "Cu", "Cu", "Cu", "W", "Cu", "Cu", "Cu", "Cu", "Cu", "Cu", "Cu", "Cu", "Cu", "Cu", "Cu", "Cu", "Cu", "Cu", "Cu", "Cu", "Cu", "Cu", "Cu"], "cell": [[7.587539, 0.0, 0.0], [0.0, 7.587539, 0.0], [0.0, 2.402721, 19.598203]], "positions": [[5.689064, 9.378816, 15.130044], [6.954065, 3.927593, 15.776276], [5.689064, 6.055995, 16.295856], [6.955362, 8.140841, 16.91056], [5.689064, 2.646158, 17.512914], [6.957416, 4.777701, 18.102618], [5.689064, 6.868443, 18.689588], [6.952502, 8.95934, 19.301413], [0.62885, 1.097409, 0.306583], [1.895295, 3.187743, 0.909713], [0.641481, 5.287714, 1.49628], [1.895295, 7.417779, 2.087806], [0.649986, 1.93378, 2.721682], [1.895295, 4.032202, 3.317795], [0.637043, 6.169791, 3.855461], [1.895295, 0.700527, 4.519502], [6.956671, 7.335929, 14.481313], [6.952487, 3.121033, 13.486324], [5.689064, 5.177951, 13.948416], [0.630498, 6.953197, 12.377824], [6.953259, 8.995883, 11.872532], [0.631328, 3.626168, 11.419834], [6.95535, 5.670928, 10.694161], [0.631199, 7.766089, 10.045531], [6.954016, 2.348086, 9.605586], [0.632984, 4.441311, 8.969268], [6.955027, 6.484888, 8.241466], [0.631075, 1.112049, 7.755797], [6.95796, 3.169997, 7.283842], [1.895295, 4.898256, 5.649553], [0.645555, 6.935308, 6.182213], [0.626615, 2.748803, 5.162802], [0.628847, 9.392246, 15.14548], [1.895295, 3.929793, 15.783113], [0.631258, 6.054609, 16.303487], [1.895295, 8.148626, 16.903159], [0.633494, 2.65311, 17.544721], [1.895295, 4.784886, 18.120219], [0.641172, 6.883738, 18.69199], [1.895295, 8.975455, 19.318399], [3.16174, 1.097409, 0.306583], [4.406118, 3.216791, 0.878626], [3.149109, 5.287714, 1.49628], [4.408033, 7.388465, 2.06653], [3.140603, 1.93378, 2.721682], [4.407919, 4.057038, 3.324795], [3.153546, 6.169791, 3.855461], [4.408619, 0.66998, 4.531989], [1.895295, 7.337273, 14.484438], [1.895295, 3.117704, 13.491787], [0.631803, 5.175989, 13.950087], [3.160091, 6.953197, 12.377824], [1.895295, 8.996825, 11.877059], [3.159261, 3.626168, 11.419834], [1.895295, 5.667257, 10.708894], [3.15939, 7.766089, 10.045531], [1.895295, 2.345862, 9.598938], [3.157605, 4.441311, 8.969268], [1.895295, 6.479394, 8.267156], [3.159515, 1.112049, 7.755797], [1.895295, 3.173541, 7.266659], [4.42831, 4.914068, 5.67704], [3.145035, 6.935308, 6.182213], [3.163974, 2.748803, 5.162802], [3.161742, 9.392246, 15.14548], [4.424064, 3.927593, 15.776276], [3.159332, 6.054609, 16.303487], [4.422767, 8.140841, 16.91056], [3.157095, 2.65311, 17.544721], [4.420712, 4.777701, 18.102618], [3.149417, 6.883738, 18.69199], [4.425626, 8.95934, 19.301413], [5.689064, 1.086884, 0.261063], [6.972011, 3.216791, 0.878626], [5.689064, 5.287261, 1.497981], [6.970095, 7.388465, 2.06653], [5.689064, 1.92697, 2.709285], [6.97021, 4.057038, 3.324795], [5.689064, 6.164324, 3.853021], [6.96951, 0.66998, 4.531989], [4.421458, 7.335929, 14.481313], [4.425641, 3.121033, 13.486324], [3.158786, 5.175989, 13.950087], [5.689064, 6.952095, 12.375568], [4.42487, 8.995883, 11.872532], [5.689064, 3.632828, 11.415242], [4.422778, 5.670928, 10.694161], [5.689064, 7.762769, 10.039888], [4.424112, 2.348086, 9.605586], [5.689064, 4.444642, 8.961492], [4.423102, 6.484888, 8.241466], [5.689064, 1.119741, 7.764365], [4.420169, 3.169997, 7.283842], [6.949819, 4.914068, 5.67704], [5.689064, 6.961835, 6.176919], [5.689064, 2.749515, 5.184777]]}}, {"cell": "clean Σ5(100) twist boundary", "dft_version": "0.2.0", "k_mesh": [4, 4, 2], "energy_eV": -663116.5369925527, "stress_GPa": [[1.9178, -0.0, -0.0], [-0.0, 1.9178, -0.0], [-0.0, -0.0, 0.3681]], "total_site_moment_bohr_magnetons": 0.0, "start_made_by": "relaxation in the learned potential PET-OMat", "start_angstrom": {"symbols": ["Cu", "Cu", "Cu", "Cu", "Cu", "Cu", "Cu", "Cu", "Cu", "Cu", "Cu", "Cu", "Cu", "Cu", "Cu", "Cu", "Cu", "Cu", "Cu", "Cu", "Cu", "Cu", "Cu", "Cu", "Cu", "Cu", "Cu", "Cu", "Cu", "Cu", "Cu", "Cu", "Cu", "Cu", "Cu", "Cu", "Cu", "Cu", "Cu", "Cu", "Cu", "Cu", "Cu", "Cu", "Cu", "Cu", "Cu", "Cu", "Cu", "Cu", "Cu", "Cu", "Cu", "Cu", "Cu", "Cu", "Cu", "Cu", "Cu", "Cu", "Cu", "Cu", "Cu", "Cu", "Cu", "Cu", "Cu", "Cu", "Cu", "Cu", "Cu", "Cu", "Cu", "Cu", "Cu", "Cu", "Cu", "Cu", "Cu", "Cu", "Cu", "Cu", "Cu", "Cu", "Cu", "Cu", "Cu", "Cu", "Cu", "Cu", "Cu", "Cu", "Cu", "Cu", "Cu", "Cu", "Cu", "Cu", "Cu", "Cu"], "cell": [[7.587539, -2.52918, 0.0], [2.52918, 7.587539, 0.0], [0.0, 0.0, 18.470154]], "positions": [[7.261656, 2.404228, 14.941692], [2.287667, 2.34322, 14.941692], [2.275986, 4.945088, 14.718425], [9.851844, 5.017777, 14.941692], [7.407034, -0.10159, 14.941692], [8.618643, 3.662441, 16.676034], [3.520868, 3.698556, 16.676034], [6.051698, 1.131611, 16.676034], [1.011396, 1.151319, 16.74681], [8.616992, 1.171027, 16.676034], [9.851674, 4.936952, 0.010568], [7.326209, -0.10142, 0.010568], [7.342481, 2.404058, 0.010568], [2.287837, 2.424045, 0.010568], [2.275986, 4.945088, 0.010568], [1.011396, 1.151319, 1.74448], [8.616992, 1.171027, 1.815255], [8.618643, 3.662441, 1.815255], [3.520868, 3.698556, 1.815255], [6.051698, 1.131611, 1.815255], [2.287667, 2.34322, 3.549598], [2.275986, 4.945088, 3.772865], [4.793484, 2.488598, 3.549598], [7.407034, -0.10159, 3.549598], [7.261656, 2.404228, 3.549598], [8.144241, 2.110033, 12.784675], [2.581862, 3.225805, 12.784675], [9.557648, 4.135192, 12.784675], [6.524449, 0.192605, 12.784675], [1.011396, 1.151319, 13.007942], [2.275986, 4.945088, 10.979556], [4.32593, 3.430202, 11.050332], [6.320052, 1.936674, 11.050332], [8.348638, 0.365964, 11.050332], [7.81358, 3.930795, 11.050332], [6.58921, 0.144246, 9.245645], [1.011396, 1.151319, 9.245645], [8.07948, 2.158392, 9.245645], [2.533503, 3.161043, 9.245645], [9.606008, 4.199954, 9.245645], [8.348638, 0.365964, 7.440958], [2.755221, 1.401616, 7.440958], [2.275986, 4.945088, 7.511734], [4.32593, 3.430202, 7.440958], [6.320052, 1.936674, 7.440958], [2.581862, 3.225805, 5.706615], [9.557648, 4.135192, 5.706615], [6.524449, 0.192605, 5.706615], [1.011396, 1.151319, 5.483348], [8.144241, 2.110033, 5.706615], [2.203297, -0.124952, 14.941692], [7.346026, 4.872399, 14.941692], [4.805165, -0.113271, 14.718425], [4.793484, 2.488598, 14.941692], [4.877854, 4.956769, 14.941692], [3.560284, 1.133261, 16.676034], [6.050047, -1.359803, 16.676034], [3.522518, 6.18997, 16.676034], [6.069755, 3.680498, 16.74681], [6.087813, 6.229386, 16.676034], [4.793315, 2.407773, 0.010568], [4.797029, 4.956939, 0.010568], [2.284122, -0.125121, 0.010568], [7.346196, 4.953224, 0.010568], [4.805165, -0.113271, 0.010568], [6.069755, 3.680498, 1.74448], [6.087813, 6.229386, 1.815255], [3.560284, 1.133261, 1.815255], [6.050047, -1.359803, 1.815255], [3.522518, 6.18997, 1.815255], [7.346026, 4.872399, 3.549598], [4.805165, -0.113271, 3.772865], [9.851844, 5.017777, 3.549598], [4.877854, 4.956769, 3.549598], [2.203297, -0.124952, 3.549598], [3.085882, -0.419147, 12.784675], [7.640221, 5.754985, 12.784675], [4.499289, 1.606012, 12.784675], [3.995269, 5.250964, 12.784675], [6.069755, 3.680498, 13.007942], [4.805165, -0.113271, 10.979556], [6.85511, -1.628157, 11.050332], [3.790872, 6.995033, 11.050332], [5.819459, 5.424323, 11.050332], [2.755221, 1.401616, 11.050332], [4.060031, 5.202605, 9.245645], [6.069755, 3.680498, 9.245645], [3.021121, -0.370788, 9.245645], [7.591862, 5.690223, 9.245645], [4.547649, 1.670774, 9.245645], [5.819459, 5.424323, 7.440958], [7.81358, 3.930795, 7.440958], [4.805165, -0.113271, 7.511734], [6.85511, -1.628157, 7.440958], [3.790872, 6.995033, 7.440958], [7.640221, 5.754985, 5.706615], [4.499289, 1.606012, 5.706615], [3.995269, 5.250964, 5.706615], [6.069755, 3.680498, 5.483348], [3.085882, -0.419147, 5.706615]]}, "relaxed_by_dft_angstrom": {"symbols": ["Cu", "Cu", "Cu", "Cu", "Cu", "Cu", "Cu", "Cu", "Cu", "Cu", "Cu", "Cu", "Cu", "Cu", "Cu", "Cu", "Cu", "Cu", "Cu", "Cu", "Cu", "Cu", "Cu", "Cu", "Cu", "Cu", "Cu", "Cu", "Cu", "Cu", "Cu", "Cu", "Cu", "Cu", "Cu", "Cu", "Cu", "Cu", "Cu", "Cu", "Cu", "Cu", "Cu", "Cu", "Cu", "Cu", "Cu", "Cu", "Cu", "Cu", "Cu", "Cu", "Cu", "Cu", "Cu", "Cu", "Cu", "Cu", "Cu", "Cu", "Cu", "Cu", "Cu", "Cu", "Cu", "Cu", "Cu", "Cu", "Cu", "Cu", "Cu", "Cu", "Cu", "Cu", "Cu", "Cu", "Cu", "Cu", "Cu", "Cu", "Cu", "Cu", "Cu", "Cu", "Cu", "Cu", "Cu", "Cu", "Cu", "Cu", "Cu", "Cu", "Cu", "Cu", "Cu", "Cu", "Cu", "Cu", "Cu", "Cu"], "cell": [[7.587539, -2.52918, 0.0], [2.52918, 7.587539, 0.0], [0.0, 0.0, 18.470154]], "positions": [[7.261656, 2.404228, 14.941692], [2.287667, 2.34322, 14.941692], [2.275986, 4.945088, 14.718425], [9.851844, 5.017777, 14.941692], [7.407034, -0.10159, 14.941692], [8.618643, 3.662441, 16.676035], [3.520868, 3.698556, 16.676035], [6.051698, 1.131611, 16.676035], [1.011396, 1.151319, 16.74681], [8.616992, 1.171027, 16.676035], [9.851674, 4.936952, 0.010568], [7.326209, -0.10142, 0.010568], [7.342481, 2.404058, 0.010568], [2.287836, 2.424045, 0.010568], [2.275986, 4.945088, 0.010568], [1.011396, 1.151319, 1.744479], [8.616992, 1.171027, 1.815255], [8.618643, 3.662441, 1.815255], [3.520868, 3.698556, 1.815255], [6.051698, 1.131611, 1.815255], [2.287667, 2.34322, 3.549598], [2.275986, 4.945088, 3.772865], [4.793484, 2.488598, 3.549598], [7.407034, -0.10159, 3.549598], [7.261656, 2.404228, 3.549598], [8.144241, 2.110032, 12.784675], [2.581862, 3.225805, 12.784675], [9.557649, 4.135192, 12.784675], [6.524449, 0.192605, 12.784675], [1.011396, 1.151319, 13.007942], [2.275986, 4.945088, 10.979556], [4.32593, 3.430202, 11.050332], [6.320052, 1.936674, 11.050332], [8.348638, 0.365964, 11.050332], [7.81358, 3.930795, 11.050332], [6.58921, 0.144246, 9.245645], [1.011396, 1.151319, 9.245645], [8.07948, 2.158392, 9.245645], [2.533503, 3.161043, 9.245645], [9.606008, 4.199954, 9.245645], [8.348638, 0.365964, 7.440958], [2.755221, 1.401616, 7.440958], [2.275986, 4.945088, 7.511733], [4.32593, 3.430202, 7.440958], [6.320052, 1.936674, 7.440958], [2.581862, 3.225805, 5.706615], [9.557649, 4.135192, 5.706615], [6.524449, 0.192605, 5.706615], [1.011396, 1.151319, 5.483348], [8.144241, 2.110032, 5.706615], [2.203297, -0.124952, 14.941692], [7.346026, 4.872399, 14.941692], [4.805165, -0.113271, 14.718425], [4.793484, 2.488598, 14.941692], [4.877854, 4.956769, 14.941692], [3.560283, 1.133261, 16.676035], [6.050047, -1.359803, 16.676035], [3.522518, 6.18997, 16.676035], [6.069755, 3.680498, 16.74681], [6.087813, 6.229386, 16.676035], [4.793315, 2.407773, 0.010568], [4.797029, 4.956939, 0.010568], [2.284122, -0.125122, 0.010568], [7.346196, 4.953224, 0.010568], [4.805165, -0.113271, 0.010568], [6.069755, 3.680498, 1.744479], [6.087813, 6.229386, 1.815255], [3.560283, 1.133261, 1.815255], [6.050047, -1.359803, 1.815255], [3.522518, 6.18997, 1.815255], [7.346026, 4.872399, 3.549598], [4.805165, -0.113271, 3.772865], [9.851844, 5.017777, 3.549598], [4.877854, 4.956769, 3.549598], [2.203297, -0.124952, 3.549598], [3.085882, -0.419147, 12.784675], [7.640221, 5.754985, 12.784675], [4.499289, 1.606012, 12.784675], [3.995269, 5.250964, 12.784675], [6.069755, 3.680498, 13.007942], [4.805165, -0.113271, 10.979556], [6.85511, -1.628158, 11.050332], [3.790872, 6.995033, 11.050332], [5.819459, 5.424323, 11.050332], [2.755221, 1.401616, 11.050332], [4.060031, 5.202605, 9.245645], [6.069755, 3.680498, 9.245645], [3.02112, -0.370788, 9.245645], [7.591862, 5.690223, 9.245645], [4.547648, 1.670774, 9.245645], [5.819459, 5.424323, 7.440958], [7.81358, 3.930795, 7.440958], [4.805165, -0.113271, 7.511733], [6.85511, -1.628158, 7.440958], [3.790872, 6.995033, 7.440958], [7.640221, 5.754985, 5.706615], [4.499289, 1.606012, 5.706615], [3.995269, 5.250964, 5.706615], [6.069755, 3.680498, 5.483348], [3.085882, -0.419147, 5.706615]]}}, {"cell": "Σ5(100) twist boundary with one W", "site": "in place of one Cu, 0.0 Å from site 2, 12 neighbours at 2.63–2.67 Å and the next at 3.51", "energy_from_the_grain_eV": -0.367, "dft_version": "0.2.0", "k_mesh": [4, 4, 2], "energy_eV": -666880.7665184406, "stress_GPa": [[1.4557, 0.0, 0.0], [0.0, 1.4557, -0.0], [0.0, -0.0, -0.1451]], "total_site_moment_bohr_magnetons": 0.0, "start_made_by": "relaxation in the learned potential PET-OMat", "start_angstrom": {"symbols": ["Cu", "Cu", "Cu", "Cu", "Cu", "Cu", "Cu", "Cu", "Cu", "Cu", "Cu", "Cu", "Cu", "Cu", "Cu", "Cu", "Cu", "Cu", "Cu", "Cu", "Cu", "W", "Cu", "Cu", "Cu", "Cu", "Cu", "Cu", "Cu", "Cu", "Cu", "Cu", "Cu", "Cu", "Cu", "Cu", "Cu", "Cu", "Cu", "Cu", "Cu", "Cu", "Cu", "Cu", "Cu", "Cu", "Cu", "Cu", "Cu", "Cu", "Cu", "Cu", "Cu", "Cu", "Cu", "Cu", "Cu", "Cu", "Cu", "Cu", "Cu", "Cu", "Cu", "Cu", "Cu", "Cu", "Cu", "Cu", "Cu", "Cu", "Cu", "Cu", "Cu", "Cu", "Cu", "Cu", "Cu", "Cu", "Cu", "Cu", "Cu", "Cu", "Cu", "Cu", "Cu", "Cu", "Cu", "Cu", "Cu", "Cu", "Cu", "Cu", "Cu", "Cu", "Cu", "Cu", "Cu", "Cu", "Cu", "Cu"], "cell": [[7.587539, -2.52918, 0.0], [2.52918, 7.587539, 0.0], [0.0, 0.0, 18.470154]], "positions": [[7.26237, 2.407115, 14.942287], [2.288965, 2.346685, 14.942287], [2.276703, 4.948557, 14.723419], [9.85198, 5.021249, 14.942287], [7.41096, -0.09828, 14.939802], [8.619668, 3.667499, 16.676416], [3.521277, 3.700435, 16.676416], [6.052372, 1.132147, 16.667176], [1.012113, 1.154788, 16.741851], [8.61612, 1.174803, 16.676416], [9.854555, 4.947652, 0.00093], [7.322356, -0.09715, 0.000506], [7.335967, 2.40969, 0.00093], [2.28639, 2.420283, 0.00093], [2.276703, 4.948557, -0.000546], [1.012113, 1.154788, 1.743378], [8.608458, 1.172719, 1.801146], [8.617584, 3.675161, 1.801146], [3.523361, 3.692773, 1.801146], [6.040875, 1.140688, 1.812209], [2.275798, 2.324951, 3.555285], [2.276703, 4.948557, 3.772758], [4.767803, 2.485998, 3.55811], [7.401683, -0.071723, 3.55811], [7.240635, 2.420282, 3.555285], [8.146429, 2.113362, 12.789102], [2.582719, 3.230744, 12.789102], [9.558226, 4.13719, 12.789102], [6.524489, 0.198063, 12.788866], [1.012113, 1.154788, 13.01178], [2.276703, 4.948557, 10.984009], [4.3251, 3.434262, 11.058429], [6.321397, 1.943593, 11.060873], [8.349947, 0.37098, 11.058429], [7.815845, 3.933672, 11.058429], [6.589351, 0.151943, 9.265253], [1.012113, 1.154788, 9.26028], [8.081795, 2.16159, 9.251981], [2.53449, 3.16611, 9.251981], [9.606455, 4.201824, 9.251981], [8.346307, 0.364159, 7.457707], [2.760672, 1.399834, 7.465577], [2.276703, 4.948557, 7.515779], [4.331921, 3.430622, 7.457707], [6.315519, 1.935408, 7.465577], [2.58341, 3.211422, 5.723963], [9.557534, 4.156512, 5.723963], [6.521206, 0.188346, 5.723605], [1.012113, 1.154788, 5.501886], [8.127107, 2.11267, 5.723963], [2.200805, -0.121324, 14.939802], [7.346584, 4.87266, 14.939802], [4.805882, -0.109802, 14.716145], [4.79436, 2.495275, 14.939802], [4.878575, 4.960819, 14.942287], [3.563933, 1.136688, 16.667176], [6.047832, -1.356292, 16.667176], [3.524825, 6.193131, 16.676416], [6.070472, 3.683967, 16.741851], [6.088573, 6.235787, 16.667176], [4.79323, 2.406671, 0.000506], [4.804977, 4.958244, 0.00093], [2.289409, -0.122455, 0.000506], [7.347715, 4.961263, 0.000506], [4.805882, -0.109802, 0.002622], [6.070472, 3.683967, 1.743378], [6.10007, 6.227247, 1.812209], [3.555392, 1.125191, 1.812209], [6.056372, -1.344795, 1.812209], [3.532487, 6.195215, 1.801146], [7.373141, 4.881937, 3.55811], [4.805882, -0.109802, 3.776482], [9.865146, 5.042984, 3.555285], [4.900309, 4.947653, 3.555285], [2.210082, -0.147881, 3.55811], [3.087276, -0.417667, 12.788866], [7.642927, 5.75913, 12.788866], [4.498017, 1.608805, 12.788866], [3.994516, 5.254573, 12.789102], [6.070472, 3.683967, 13.01178], [4.805882, -0.109802, 10.989224], [6.859278, -1.625317, 11.060873], [3.790998, 6.996954, 11.058429], [5.819547, 5.424341, 11.060873], [2.752487, 1.405713, 11.060873], [4.05915, 5.206344, 9.251981], [6.070472, 3.683967, 9.26028], [3.022413, -0.371548, 9.265253], [7.596808, 5.694268, 9.265253], [4.544137, 1.673667, 9.265253], [5.825426, 5.432527, 7.465577], [7.809024, 3.937312, 7.457707], [4.805882, -0.109802, 7.53281], [6.851092, -1.619439, 7.465577], [3.794638, 7.003776, 7.457707], [7.633211, 5.762413, 5.723605], [4.507734, 1.605521, 5.723605], [4.013838, 5.255265, 5.723963], [6.070472, 3.683967, 5.501886], [3.090559, -0.407951, 5.723605]]}, "relaxed_by_dft_angstrom": {"symbols": ["Cu", "Cu", "Cu", "Cu", "Cu", "Cu", "Cu", "Cu", "Cu", "Cu", "Cu", "Cu", "Cu", "Cu", "Cu", "Cu", "Cu", "Cu", "Cu", "Cu", "Cu", "W", "Cu", "Cu", "Cu", "Cu", "Cu", "Cu", "Cu", "Cu", "Cu", "Cu", "Cu", "Cu", "Cu", "Cu", "Cu", "Cu", "Cu", "Cu", "Cu", "Cu", "Cu", "Cu", "Cu", "Cu", "Cu", "Cu", "Cu", "Cu", "Cu", "Cu", "Cu", "Cu", "Cu", "Cu", "Cu", "Cu", "Cu", "Cu", "Cu", "Cu", "Cu", "Cu", "Cu", "Cu", "Cu", "Cu", "Cu", "Cu", "Cu", "Cu", "Cu", "Cu", "Cu", "Cu", "Cu", "Cu", "Cu", "Cu", "Cu", "Cu", "Cu", "Cu", "Cu", "Cu", "Cu", "Cu", "Cu", "Cu", "Cu", "Cu", "Cu", "Cu", "Cu", "Cu", "Cu", "Cu", "Cu", "Cu"], "cell": [[7.587539, -2.52918, 0.0], [2.52918, 7.587539, 0.0], [0.0, 0.0, 18.470154]], "positions": [[7.2638, 2.406883, 14.943904], [2.289197, 2.348116, 14.943904], [2.276703, 4.948557, 14.723126], [9.851748, 5.019819, 14.943904], [7.40951, -0.099655, 14.939012], [8.618358, 3.667219, 16.67543], [3.522587, 3.700716, 16.67543], [6.052704, 1.132479, 16.667007], [1.012113, 1.154788, 16.743605], [8.6164, 1.173493, 16.67543], [9.850723, 4.945916, 0.00022], [7.321129, -0.097354, -0.001567], [7.337704, 2.405858, 0.00022], [2.290222, 2.422019, 0.00022], [2.276703, 4.948557, -0.001406], [1.012113, 1.154788, 1.737493], [8.612808, 1.169447, 1.79709], [8.614311, 3.670811, 1.79709], [3.526633, 3.697123, 1.79709], [6.041131, 1.142445, 1.811694], [2.280587, 2.321491, 3.55676], [2.276703, 4.948557, 3.798632], [4.768577, 2.49005, 3.552516], [7.405735, -0.072497, 3.552516], [7.237176, 2.415493, 3.55676], [8.145058, 2.113589, 12.788519], [2.582491, 3.229373, 12.788519], [9.558453, 4.138561, 12.788519], [6.524677, 0.196996, 12.78828], [1.012113, 1.154788, 13.010129], [2.276703, 4.948557, 10.983388], [4.324223, 3.435472, 11.057023], [6.317831, 1.943052, 11.061461], [8.351157, 0.371857, 11.057023], [7.816722, 3.932463, 11.057023], [6.588919, 0.157169, 9.264542], [1.012113, 1.154788, 9.261346], [8.079899, 2.160619, 9.253085], [2.535461, 3.164215, 9.253085], [9.605483, 4.20372, 9.253085], [8.343395, 0.365381, 7.460097], [2.759993, 1.390825, 7.466635], [2.276703, 4.948557, 7.520555], [4.330699, 3.42771, 7.460097], [6.30651, 1.936087, 7.466635], [2.569215, 3.203485, 5.739772], [9.571729, 4.164449, 5.739772], [6.522253, 0.199808, 5.714983], [1.012113, 1.154788, 5.504348], [8.11917, 2.126865, 5.739772], [2.202254, -0.11995, 14.939012], [7.34521, 4.874109, 14.939012], [4.805882, -0.109802, 14.721247], [4.795735, 2.493826, 14.939012], [4.877144, 4.961051, 14.943904], [3.563601, 1.137019, 16.667007], [6.048164, -1.356623, 16.667007], [3.524545, 6.194441, 16.67543], [6.070472, 3.683967, 16.743605], [6.088241, 6.235455, 16.667007], [4.793434, 2.405444, -0.001567], [4.803241, 4.962076, 0.00022], [2.290636, -0.12225, -0.001567], [7.34751, 4.96249, -0.001567], [4.805882, -0.109802, 0.003295], [6.070472, 3.683967, 1.737493], [6.099814, 6.225489, 1.811694], [3.553635, 1.125446, 1.811694], [6.05813, -1.345051, 1.811694], [3.528137, 6.198488, 1.79709], [7.372367, 4.877884, 3.552516], [4.805882, -0.109802, 3.771075], [9.860358, 5.046443, 3.55676], [4.903769, 4.952441, 3.55676], [2.20603, -0.147107, 3.552516], [3.087088, -0.416601, 12.78828], [7.641861, 5.758942, 12.78828], [4.499084, 1.608992, 12.78828], [3.995887, 5.254346, 12.788519], [6.070472, 3.683967, 13.010129], [4.805882, -0.109802, 10.982551], [6.858736, -1.621751, 11.061461], [3.789788, 6.996077, 11.057023], [5.823114, 5.424883, 11.061461], [2.753028, 1.402146, 11.061461], [4.061045, 5.207316, 9.253085], [6.070472, 3.683967, 9.261346], [3.022845, -0.376773, 9.264542], [7.602033, 5.6947, 9.264542], [4.538911, 1.673235, 9.264542], [5.834435, 5.431847, 7.466635], [7.810246, 3.940224, 7.460097], [4.805882, -0.109802, 7.525792], [6.851772, -1.61043, 7.466635], [3.79755, 7.002553, 7.460097], [7.644672, 5.761366, 5.714983], [4.496272, 1.606568, 5.714983], [4.021775, 5.24107, 5.739772], [6.070472, 3.683967, 5.504348], [3.089512, -0.419412, 5.714983]]}}, {"cell": "Σ5(100) twist boundary with one W", "site": "in place of one Cu, 0.1 Å from site 3, with like sites only 2.49 Å apart, 12 neighbours at 2.53–2.64 Å and the next at 3.50", "energy_from_the_grain_eV": -0.259, "dft_version": "0.2.0", "k_mesh": [4, 4, 2], "energy_eV": -666880.6528316786, "stress_GPa": [[1.2487, -0.0251, 0.2257], [-0.0251, 1.2231, -0.0146], [0.2257, -0.0146, -0.3469]], "total_site_moment_bohr_magnetons": 0.0, "start_made_by": "relaxation in the learned potential PET-OMat", "start_angstrom": {"symbols": ["Cu", "Cu", "Cu", "Cu", "Cu", "Cu", "Cu", "Cu", "Cu", "Cu", "Cu", "Cu", "Cu", "Cu", "Cu", "Cu", "Cu", "Cu", "Cu", "Cu", "Cu", "Cu", "Cu", "Cu", "Cu", "Cu", "Cu", "Cu", "Cu", "Cu", "Cu", "Cu", "Cu", "Cu", "Cu", "Cu", "Cu", "Cu", "Cu", "Cu", "Cu", "Cu", "Cu", "Cu", "Cu", "Cu", "Cu", "Cu", "Cu", "Cu", "Cu", "Cu", "Cu", "Cu", "Cu", "W", "Cu", "Cu", "Cu", "Cu", "Cu", "Cu", "Cu", "Cu", "Cu", "Cu", "Cu", "Cu", "Cu", "Cu", "Cu", "Cu", "Cu", "Cu", "Cu", "Cu", "Cu", "Cu", "Cu", "Cu", "Cu", "Cu", "Cu", "Cu", "Cu", "Cu", "Cu", "Cu", "Cu", "Cu", "Cu", "Cu", "Cu", "Cu", "Cu", "Cu", "Cu", "Cu", "Cu", "Cu"], "cell": [[7.587539, -2.52918, 0.0], [2.52918, 7.587539, 0.0], [0.0, 0.0, 18.470154]], "positions": [[7.220653, 2.389841, 14.915214], [2.173103, 2.383468, 14.909771], [2.26063, 4.976352, 14.715233], [9.752974, 5.032554, 14.924867], [7.323791, -0.111889, 14.955538], [8.558748, 3.660555, 16.674565], [3.466256, 3.715758, 16.681164], [6.031374, 1.130007, 16.68441], [0.918639, 1.150375, 16.743913], [8.569389, 1.181722, 16.68153], [9.782165, 4.933579, 0.028632], [7.272325, -0.107184, 0.03403], [7.30005, 2.39703, 0.03152], [2.222924, 2.424503, 0.034214], [2.222466, 4.95091, 0.026098], [0.956089, 1.139006, 1.766976], [8.563506, 1.174003, 1.842296], [8.565956, 3.653099, 1.844125], [3.46703, 3.695136, 1.829989], [6.003961, 1.125154, 1.839232], [2.229119, 2.34617, 3.557128], [2.249204, 4.948101, 3.791283], [4.731771, 2.487508, 3.568315], [7.35828, -0.123722, 3.549406], [7.206243, 2.384199, 3.592793], [8.206322, 2.113685, 12.789561], [2.669484, 3.237035, 12.781], [9.641453, 4.135106, 12.763244], [6.58375, 0.204615, 12.762511], [1.027486, 1.169541, 12.982968], [2.33578, 4.950863, 10.972849], [4.390499, 3.447668, 11.03557], [6.388633, 1.950677, 11.037112], [8.414552, 0.378369, 11.048371], [7.878413, 3.93917, 11.051703], [6.648914, 0.155925, 9.246587], [1.071273, 1.166507, 9.243988], [8.139649, 2.168995, 9.244415], [2.592188, 3.171673, 9.242783], [9.664384, 4.209185, 9.244268], [8.406501, 0.378525, 7.439813], [2.809439, 1.416213, 7.441663], [2.331517, 4.950373, 7.516932], [4.379525, 3.445508, 7.450114], [6.377151, 1.951353, 7.453947], [2.648655, 3.232953, 5.696806], [9.621999, 4.142956, 5.736437], [6.574117, 0.21382, 5.720485], [1.0354, 1.165584, 5.49729], [8.19295, 2.127127, 5.716405], [2.116422, -0.154627, 14.890636], [7.268051, 4.866433, 14.942818], [4.76545, -0.105965, 14.713264], [4.72997, 2.507686, 14.900555], [4.821452, 4.939857, 14.951938], [3.490548, 1.124072, 16.652712], [5.96757, -1.370918, 16.69366], [3.453146, 6.205261, 16.681412], [6.020482, 3.64658, 16.750617], [6.011966, 6.179934, 16.687898], [4.74866, 2.405001, 0.040208], [4.740623, 4.94216, 0.031726], [2.210819, -0.143869, 0.039441], [7.283479, 4.929838, 0.030284], [4.755363, -0.132144, 0.038803], [6.028327, 3.668152, 1.77493], [6.033198, 6.220424, 1.837556], [3.506785, 1.123299, 1.842785], [5.99695, -1.376594, 1.836345], [3.463695, 6.183669, 1.842787], [7.293146, 4.871246, 3.567424], [4.780831, -0.108591, 3.783034], [9.798382, 5.011084, 3.57536], [4.830376, 4.938858, 3.550378], [2.154816, -0.141063, 3.582301], [3.145012, -0.397337, 12.773667], [7.724437, 5.754421, 12.802544], [4.585293, 1.615494, 12.743204], [4.063358, 5.27055, 12.767257], [6.113155, 3.699875, 12.985793], [4.865871, -0.111452, 10.975571], [6.911183, -1.620434, 11.036153], [3.855598, 7.010041, 11.039329], [5.890434, 5.440825, 11.04895], [2.815166, 1.416262, 11.044435], [4.121259, 5.217271, 9.246768], [6.13204, 3.697162, 9.245582], [3.082168, -0.357282, 9.243667], [7.65083, 5.699271, 9.243882], [4.605981, 1.681387, 9.245441], [5.87804, 5.439161, 7.43975], [7.866834, 3.944405, 7.442338], [4.860817, -0.106349, 7.51689], [6.908673, -1.61383, 7.449458], [3.849133, 7.010333, 7.45298], [7.706609, 5.766593, 5.699982], [4.565209, 1.613673, 5.732639], [4.043101, 5.272792, 5.721099], [6.090849, 3.696301, 5.499708], [3.133596, -0.399024, 5.712906]]}, "relaxed_by_dft_angstrom": {"symbols": ["Cu", "Cu", "Cu", "Cu", "Cu", "Cu", "Cu", "Cu", "Cu", "Cu", "Cu", "Cu", "Cu", "Cu", "Cu", "Cu", "Cu", "Cu", "Cu", "Cu", "Cu", "Cu", "Cu", "Cu", "Cu", "Cu", "Cu", "Cu", "Cu", "Cu", "Cu", "Cu", "Cu", "Cu", "Cu", "Cu", "Cu", "Cu", "Cu", "Cu", "Cu", "Cu", "Cu", "Cu", "Cu", "Cu", "Cu", "Cu", "Cu", "Cu", "Cu", "Cu", "Cu", "Cu", "Cu", "W", "Cu", "Cu", "Cu", "Cu", "Cu", "Cu", "Cu", "Cu", "Cu", "Cu", "Cu", "Cu", "Cu", "Cu", "Cu", "Cu", "Cu", "Cu", "Cu", "Cu", "Cu", "Cu", "Cu", "Cu", "Cu", "Cu", "Cu", "Cu", "Cu", "Cu", "Cu", "Cu", "Cu", "Cu", "Cu", "Cu", "Cu", "Cu", "Cu", "Cu", "Cu", "Cu", "Cu", "Cu"], "cell": [[7.587539, -2.52918, 0.0], [2.52918, 7.587539, 0.0], [0.0, 0.0, 18.470154]], "positions": [[7.21878, 2.392536, 14.915913], [2.170028, 2.388006, 14.912969], [2.25302, 4.973849, 14.720945], [9.755827, 5.031428, 14.928214], [7.327511, -0.109912, 14.952894], [8.555627, 3.661792, 16.675417], [3.470447, 3.72011, 16.684184], [6.040917, 1.12936, 16.687449], [0.915394, 1.152048, 16.746565], [8.575065, 1.181717, 16.684586], [9.783878, 4.935266, 0.02438], [7.274923, -0.104138, 0.035669], [7.299126, 2.397247, 0.0309], [2.222634, 2.426222, 0.037222], [2.224024, 4.949617, 0.025891], [0.958514, 1.139613, 1.762874], [8.563264, 1.175554, 1.843927], [8.565089, 3.65604, 1.837791], [3.470791, 3.695412, 1.828796], [6.006561, 1.127603, 1.839895], [2.234457, 2.347914, 3.556058], [2.246003, 4.944875, 3.788898], [4.735394, 2.486017, 3.569768], [7.360299, -0.120839, 3.549709], [7.210226, 2.39128, 3.58934], [8.205135, 2.114096, 12.787056], [2.672763, 3.234841, 12.783407], [9.637947, 4.138118, 12.765119], [6.584855, 0.201921, 12.761446], [1.032317, 1.170353, 12.988113], [2.334096, 4.94968, 10.970437], [4.388485, 3.449908, 11.034439], [6.383554, 1.949833, 11.038449], [8.416687, 0.3766, 11.049018], [7.878271, 3.937135, 11.047827], [6.649448, 0.157215, 9.247396], [1.070746, 1.166293, 9.242485], [8.136186, 2.165153, 9.247918], [2.591692, 3.170512, 9.240872], [9.662601, 4.210683, 9.247696], [8.405115, 0.377405, 7.438924], [2.808862, 1.41428, 7.44192], [2.326554, 4.951211, 7.520015], [4.376906, 3.448179, 7.450101], [6.373543, 1.951337, 7.454814], [2.643432, 3.23099, 5.699115], [9.61731, 4.143638, 5.732618], [6.570926, 0.212392, 5.719773], [1.035467, 1.164351, 5.492629], [8.187183, 2.124527, 5.715977], [2.11568, -0.1605, 14.885963], [7.26787, 4.86952, 14.941488], [4.774704, -0.113395, 14.704805], [4.731431, 2.5098, 14.896471], [4.818024, 4.938046, 14.947521], [3.494203, 1.115832, 16.656574], [5.962139, -1.365323, 16.692152], [3.454909, 6.209794, 16.683538], [6.017602, 3.641679, 16.752034], [6.008506, 6.167407, 16.690643], [4.75153, 2.407108, 0.046184], [4.741239, 4.942204, 0.035153], [2.21221, -0.151657, 0.045688], [7.285386, 4.933019, 0.027848], [4.762404, -0.135631, 0.045286], [6.031686, 3.672609, 1.777092], [6.037758, 6.217645, 1.836777], [3.507862, 1.125023, 1.837499], [6.006642, -1.377757, 1.837448], [3.462526, 6.180798, 1.846123], [7.300606, 4.877463, 3.568715], [4.780327, -0.108387, 3.781023], [9.807894, 5.008333, 3.572212], [4.832712, 4.941444, 3.55326], [2.16493, -0.136238, 3.576144], [3.143377, -0.393946, 12.773107], [7.721858, 5.753459, 12.795965], [4.582548, 1.609976, 12.744884], [4.05609, 5.277134, 12.766525], [6.107941, 3.699121, 12.981948], [4.865492, -0.112406, 10.969988], [6.912193, -1.618021, 11.034936], [3.8537, 7.012443, 11.039164], [5.888292, 5.442879, 11.048076], [2.817766, 1.415617, 11.039369], [4.119443, 5.220005, 9.246943], [6.131101, 3.697722, 9.246232], [3.079452, -0.359294, 9.242953], [7.651363, 5.695731, 9.242462], [4.604012, 1.683553, 9.243755], [5.875711, 5.439548, 7.440507], [7.868766, 3.940362, 7.444444], [4.858719, -0.10715, 7.520635], [6.90756, -1.613031, 7.44996], [3.845065, 7.009998, 7.451991], [7.70165, 5.765155, 5.706852], [4.562795, 1.61364, 5.734374], [4.03678, 5.271707, 5.721509], [6.092314, 3.697478, 5.503393], [3.129182, -0.400234, 5.712495]]}}, {"cell": "Σ5(100) twist boundary with one W", "site": "in place of one Cu, 0.0 Å from site 4, 12 neighbours at 2.56–2.59 Å and the next at 3.51", "energy_from_the_grain_eV": -0.156, "dft_version": "0.2.0", "k_mesh": [4, 4, 2], "energy_eV": -666880.5437533549, "stress_GPa": [[1.2475, 0.0, 0.0], [0.0, 1.2475, -0.0], [0.0, -0.0, -0.5442]], "total_site_moment_bohr_magnetons": 0.0, "start_made_by": "relaxation in the learned potential PET-OMat", "start_angstrom": {"symbols": ["Cu", "Cu", "Cu", "Cu", "Cu", "Cu", "Cu", "Cu", "Cu", "Cu", "Cu", "Cu", "Cu", "Cu", "Cu", "Cu", "Cu", "Cu", "Cu", "Cu", "Cu", "Cu", "Cu", "Cu", "Cu", "Cu", "Cu", "Cu", "Cu", "Cu", "Cu", "Cu", "Cu", "Cu", "Cu", "Cu", "Cu", "Cu", "Cu", "Cu", "Cu", "Cu", "Cu", "Cu", "Cu", "Cu", "Cu", "Cu", "Cu", "Cu", "Cu", "Cu", "Cu", "Cu", "Cu", "Cu", "Cu", "Cu", "Cu", "Cu", "Cu", "Cu", "Cu", "Cu", "Cu", "Cu", "Cu", "Cu", "Cu", "Cu", "Cu", "Cu", "Cu", "Cu", "Cu", "Cu", "Cu", "Cu", "Cu", "Cu", "Cu", "Cu", "Cu", "Cu", "Cu", "Cu", "Cu", "Cu", "Cu", "Cu", "Cu", "Cu", "W", "Cu", "Cu", "Cu", "Cu", "Cu", "Cu", "Cu"], "cell": [[7.587539, -2.52918, 0.0], [2.52918, 7.587539, 0.0], [0.0, 0.0, 18.470154]], "positions": [[7.258397, 2.410395, 14.954544], [2.285685, 2.342712, 14.954544], [2.276703, 4.948557, 14.733018], [9.855259, 5.025222, 14.954544], [7.407493, -0.094773, 14.951444], [8.619643, 3.665745, 16.679007], [3.521302, 3.702189, 16.679007], [6.050474, 1.135223, 16.679806], [1.012113, 1.154788, 16.752001], [8.617874, 1.174778, 16.679007], [9.850223, 4.939416, 0.00773], [7.326705, -0.097504, 0.005853], [7.344203, 2.405358, 0.00773], [2.290722, 2.428518, 0.00773], [2.276703, 4.948557, 0.003054], [1.012113, 1.154788, 1.725519], [8.625581, 1.174936, 1.805096], [8.6198, 3.658038, 1.805096], [3.521145, 3.709896, 1.805096], [6.059454, 1.131284, 1.805507], [2.308528, 2.356889, 3.546254], [2.276703, 4.948557, 3.773315], [4.815248, 2.509088, 3.511492], [7.424773, -0.119168, 3.511492], [7.272574, 2.387552, 3.546254], [8.148189, 2.10744, 12.810643], [2.58864, 3.232505, 12.810643], [9.552305, 4.13543, 12.810643], [6.52178, 0.202259, 12.800055], [1.012113, 1.154788, 13.029854], [2.276703, 4.948557, 11.003366], [4.320667, 3.440235, 11.083599], [6.321871, 1.95166, 11.079622], [8.355919, 0.375414, 11.083599], [7.820278, 3.9277, 11.083599], [6.60816, 0.159654, 9.286167], [1.012113, 1.154788, 9.267085], [8.080538, 2.181975, 9.268346], [2.514105, 3.164853, 9.268346], [9.62684, 4.203082, 9.268346], [8.322839, 0.404785, 7.454682], [2.712303, 1.401523, 7.440263], [2.276703, 4.948557, 7.535744], [4.291295, 3.407154, 7.454682], [6.317208, 1.983777, 7.440263], [2.511148, 3.231082, 5.720397], [9.629797, 4.136853, 5.720397], [6.549165, 0.265118, 5.656195], [1.012113, 1.154788, 5.46756], [8.146766, 2.184932, 5.720397], [2.204272, -0.124832, 14.951444], [7.350092, 4.876126, 14.951444], [4.805882, -0.109802, 14.727074], [4.790853, 2.491809, 14.951444], [4.882548, 4.95754, 14.954544], [3.560857, 1.134789, 16.679806], [6.050908, -1.354394, 16.679806], [3.523071, 6.193156, 16.679007], [6.070472, 3.683967, 16.752001], [6.090471, 6.232711, 16.679806], [4.793584, 2.41102, 0.005853], [4.796742, 4.962576, 0.00773], [2.28506, -0.1221, 0.005853], [7.347361, 4.956914, 0.005853], [4.805882, -0.109802, 0.010421], [6.070472, 3.683967, 1.725519], [6.081491, 6.23665, 1.805507], [3.564796, 1.143769, 1.805507], [6.046969, -1.363374, 1.805507], [3.515364, 6.192999, 1.805096], [7.325697, 4.858846, 3.511492], [4.805882, -0.109802, 3.73927], [9.832417, 5.011045, 3.546254], [4.868371, 4.980383, 3.546254], [2.186992, -0.100437, 3.511492], [3.089985, -0.421864, 12.800055], [7.647124, 5.761839, 12.800055], [4.493821, 1.606095, 12.800055], [3.992756, 5.260494, 12.810643], [6.070472, 3.683967, 13.029854], [4.805882, -0.109802, 11.00084], [6.867344, -1.62579, 11.079622], [3.785026, 6.992521, 11.083599], [5.819074, 5.416275, 11.079622], [2.744421, 1.406186, 11.079622], [4.060407, 5.185959, 9.268346], [6.070472, 3.683967, 9.267085], [3.003605, -0.379258, 9.286167], [7.604518, 5.675459, 9.286167], [4.536426, 1.692475, 9.286167], [5.823737, 5.384157, 7.440263], [7.84965, 3.960781, 7.454682], [4.805882, -0.109802, 7.491001], [6.899462, -1.621128, 7.440263], [3.818106, 6.963149, 7.454682], [7.709983, 5.734454, 5.656195], [4.430962, 1.63348, 5.656195], [3.994179, 5.183003, 5.720397], [6.070472, 3.683967, 5.46756], [3.0626, -0.484723, 5.656195]]}, "relaxed_by_dft_angstrom": {"symbols": ["Cu", "Cu", "Cu", "Cu", "Cu", "Cu", "Cu", "Cu", "Cu", "Cu", "Cu", "Cu", "Cu", "Cu", "Cu", "Cu", "Cu", "Cu", "Cu", "Cu", "Cu", "Cu", "Cu", "Cu", "Cu", "Cu", "Cu", "Cu", "Cu", "Cu", "Cu", "Cu", "Cu", "Cu", "Cu", "Cu", "Cu", "Cu", "Cu", "Cu", "Cu", "Cu", "Cu", "Cu", "Cu", "Cu", "Cu", "Cu", "Cu", "Cu", "Cu", "Cu", "Cu", "Cu", "Cu", "Cu", "Cu", "Cu", "Cu", "Cu", "Cu", "Cu", "Cu", "Cu", "Cu", "Cu", "Cu", "Cu", "Cu", "Cu", "Cu", "Cu", "Cu", "Cu", "Cu", "Cu", "Cu", "Cu", "Cu", "Cu", "Cu", "Cu", "Cu", "Cu", "Cu", "Cu", "Cu", "Cu", "Cu", "Cu", "Cu", "Cu", "W", "Cu", "Cu", "Cu", "Cu", "Cu", "Cu", "Cu"], "cell": [[7.587539, -2.52918, 0.0], [2.52918, 7.587539, 0.0], [0.0, 0.0, 18.470154]], "positions": [[7.262098, 2.411088, 14.95327], [2.284992, 2.346414, 14.95327], [2.276703, 4.948557, 14.723603], [9.855953, 5.021521, 14.95327], [7.407241, -0.096659, 14.953381], [8.620481, 3.664921, 16.678187], [3.520464, 3.703014, 16.678187], [6.050403, 1.137536, 16.680121], [1.012113, 1.154788, 16.754081], [8.618699, 1.175616, 16.678187], [9.850242, 4.938013, 0.005239], [7.326372, -0.094546, 0.005689], [7.345607, 2.405377, 0.005239], [2.290703, 2.429922, 0.005239], [2.276703, 4.948557, 0.008278], [1.012113, 1.154788, 1.719864], [8.625448, 1.174353, 1.803889], [8.619217, 3.658171, 1.803889], [3.521727, 3.709764, 1.803889], [6.05834, 1.13301, 1.803967], [2.310283, 2.359824, 3.548215], [2.276703, 4.948557, 3.780373], [4.818804, 2.510734, 3.508185], [7.426419, -0.122724, 3.508185], [7.275508, 2.385798, 3.548215], [8.147115, 2.104362, 12.808114], [2.591719, 3.231431, 12.808114], [9.549226, 4.136504, 12.808114], [6.522167, 0.200394, 12.802624], [1.012113, 1.154788, 13.026067], [2.276703, 4.948557, 10.998649], [4.322535, 3.44494, 11.084557], [6.318817, 1.94673, 11.078946], [8.360625, 0.373545, 11.084557], [7.81841, 3.922994, 11.084557], [6.611892, 0.156744, 9.289272], [1.012113, 1.154788, 9.26903], [8.078172, 2.17792, 9.267528], [2.51816, 3.162487, 9.267528], [9.622785, 4.205447, 9.267528], [8.317699, 0.405156, 7.455786], [2.709013, 1.405509, 7.443289], [2.276703, 4.948557, 7.538621], [4.290924, 3.402014, 7.455786], [6.321194, 1.987067, 7.443289], [2.51179, 3.230898, 5.723479], [9.629155, 4.137036, 5.723479], [6.556247, 0.264862, 5.650529], [1.012113, 1.154788, 5.471189], [8.146583, 2.18429, 5.723479], [2.204524, -0.122946, 14.953381], [7.348206, 4.876378, 14.953381], [4.805882, -0.109802, 14.73428], [4.792739, 2.491556, 14.953381], [4.878847, 4.956846, 14.95327], [3.558545, 1.134719, 16.680121], [6.05322, -1.354323, 16.680121], [3.522246, 6.192318, 16.678187], [6.070472, 3.683967, 16.754081], [6.090542, 6.230399, 16.680121], [4.790626, 2.410687, 0.005689], [4.795338, 4.962557, 0.005239], [2.285393, -0.125059, 0.005689], [7.350319, 4.957247, 0.005689], [4.805882, -0.109802, 0.008253], [6.070472, 3.683967, 1.719864], [6.082605, 6.234924, 1.803967], [3.56307, 1.142656, 1.803967], [6.048695, -1.36226, 1.803967], [3.515496, 6.193582, 1.803889], [7.322141, 4.8572, 3.508185], [4.805882, -0.109802, 3.753505], [9.830662, 5.008111, 3.548215], [4.865436, 4.982137, 3.548215], [2.185346, -0.096881, 3.508185], [3.089598, -0.419999, 12.802624], [7.645259, 5.761452, 12.802624], [4.495686, 1.606482, 12.802624], [3.993829, 5.263573, 12.808114], [6.070472, 3.683967, 13.026067], [4.805882, -0.109802, 10.997382], [6.862414, -1.622736, 11.078946], [3.78032, 6.994389, 11.084557], [5.822128, 5.421205, 11.078946], [2.74935, 1.403132, 11.078946], [4.062773, 5.190014, 9.267528], [6.070472, 3.683967, 9.26903], [2.999873, -0.376348, 9.289272], [7.601608, 5.671727, 9.289272], [4.539337, 1.696207, 9.289272], [5.819751, 5.380868, 7.443289], [7.85002, 3.96592, 7.455786], [4.805882, -0.109802, 7.487471], [6.902751, -1.625114, 7.443289], [3.823246, 6.962779, 7.455786], [7.709727, 5.727373, 5.650529], [4.431218, 1.640562, 5.650529], [3.994362, 5.183645, 5.723479], [6.070472, 3.683967, 5.471189], [3.055518, -0.484467, 5.650529]]}}], "run_times": ["r²SCAN equation of state in the DFT code (1 atoms): 16 s on 16 vCPUs (Intel Xeon).", "vibrations with the learned potential PET-OMat (108 atoms): 66 s on 16 vCPUs (Intel Xeon).", "search for sites, and vibrations, with the learned potential PET-OMat, 4 runs (88 to 108 atoms): 135 to 340 s each on 16 vCPUs (AMD EPYC, Intel Xeon).", "r²SCAN relaxation, 7 runs (88 to 108 atoms): 35 to 3,876 s each on 16 vCPUs (AMD EPYC, Intel Xeon).", "search for the boundary's structure with the learned potential PET-OMat, 3 runs (88 to 100 atoms): 44 to 54 s each on 16 vCPUs (Intel Xeon).", "r²SCAN relaxation, 7 runs (88 to 100 atoms): 701 to 3,751 s each on 60 vCPUs (AMD EPYC)."]}